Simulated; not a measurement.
{"material": "Co in Ta at 750 K", "family": "solutes at the grain boundaries of liners, plugs and other chip metals", "design": {"metal": "Ta", "solute": "Co", "kelvin": 750}, "subject": "A solute's segregation to high-angle grain boundaries of a metal", "method": "The DFT code: r²SCAN with PAW at 420 eV and Gaussian smearing of 0.2 eV, extrapolated to none, with spin where the host is Co, and a starting spin on solutes that may keep one. One solute lies in a crystal of 96 to 128 atoms, or at one of three high-angle boundaries in a periodic bicrystal of 80 to 112. The learned potential PET-OMat (or PET-MAD, for Ti, and for O and F in Co, Mo and W) picks up to four sites at each, and DFT relaxes them. The boundaries' widths, the harmonic vibrations and the thermal expansion come from such a potential. White and Coghlan's isotherm combines the sites. Each energy is corrected, from DFT's stress, for the strain that the cell would release if the grain could swell or the boundary widen. The boundary's stiffness is the potential's.", "check_against_measurements": {"summary": "No usable free energy of one solute was found measured in any of these metals, so the checks are on others. On fourteen pairs in Cu, Ni, Al, Pt and Nb, the change between two solutes was 0.28 eV off, against 0.46 for predicting no change, and on ten in Fe it was 0.55 against 0.35, mostly since P and S were 1.1 and 0.7 eV too strong, with nearly every large change in the right direction. The measured values were about 0.6 of ours, so the error grows with the strength. Four pairs in hcp metals were checked, which is too few for a verdict. Ca and Y in Mg (−0.37 and −0.25 eV) were near the −0.32 and −0.27 that we derived from single boundaries' profiles (Mouhib 2024, whose own value from the peak is about −0.16, and Robson 2016). Co and Cr in Zr were too strong by 1.2 and 0.5 eV, against tracer diffusion's −0.07 and 0 (Corvalán Moya 2007), and the cause is unchecked. In an as-grown Ru film, which needn't be at equilibrium, one impurity that segregates in our calculation wasn't enriched at the boundaries (Wang and co-workers). Nothing checks the deepest site or the added volume, and the clean boundaries' energies, which the reports print, failed a check against hot metals, by threefold in W and Mo.", "properties": {"free energy of segregation to the boundaries": {"bar": "unchecked", "least_change_taken_as_resolved": "0.7 eV"}}, "failed": {"a clean boundary's energy": "an error in a change of 0.60 in the logarithm, against a bar of 0.30 and 0.50 for predicting no change"}}, "limits": "Three ordered boundaries stand for a polycrystal's. The sites fill independently, so solutes neither attract nor repel one another, beyond their own images 5 to 10 Å away. Whether the solute would dissolve or precipitate isn't tested. A site is set aside if the boundary rebuilds around it and stays so without the solute. In the small cell one grain can slide about 1 Å towards a solute. Such sites are kept, and their number is rough. A solute with no preference comes out near −0.05 eV, since the sites that are counted can make several monolayers. The boundaries in Ti, hcp Co and Au include twins or other boundaries of low energy, since some that are more general rebuild in the potential. r²SCAN in the DFT code gives hcp Co a fault of −75 mJ/m², against a measured 27 (Korner 1983), and magnetises Pd, which is held nonmagnetic here. The causes are unchecked. A solute with spin starts from one state in each cell, and no lower one is sought. In test cells of non-magnetic metals, of which only Cu's had a grain boundary, other starts lowered none by more than 0.13 eV, except Co in Au (0.7 eV). At the twist boundaries of Ti and hcp Co, the k-mesh lacks some of the cell's symmetry along its long axis, which the DFT code may warn of. The effect wasn't measured.", "values": [{"property": "volume that one dissolved atom adds", "value": -7.3, "unit": "Å³"}, {"property": "free energy of segregation to the boundaries", "value": -1.254, "unit": "eV"}, {"property": "segregation energy at the deepest site that was calculated", "value": -1.188, "unit": "eV"}], "free_energy_of_segregation_eV_by_kelvin": {"400": -1.221, "500": -1.23, "600": -1.24, "700": -1.249, "800": -1.259, "900": -1.269}, "report": "Ta is bcc here, with a = 3.305 Å and a bulk modulus of 202 GPa.\nIn the grain, Co (in place of one Ta, 14 neighbours at 2.78–3.33 Å and the next at 4.66, +1.4 µB) changes the volume by -7.30 Å³, or -40% of one Ta atom's. The learned potential PET-OMat relaxed that cell, and r²SCAN relaxed it further.\nThe energy to move one Co from the grain to each site, without vibrations, so that a negative one attracts it. The learned potential PET-OMat picked and first relaxed these sites, and r²SCAN in the DFT code relaxed them further wherever its forces asked for that. A site's number names a place in that clean boundary, and is the same for every solute in this metal. Its count can take in other sites that are nearly alike.\n  Σ11(332) tilt, clean 1.24 J/m² at 0 K:\n    -0.56 eV, counted as 15.6 sites/nm² (in place of one Ta, 0.0 Å from site 1, with like sites only 3.05 Å apart, 12 neighbours at 2.51–3.30 Å and the next at 4.28, +1.3 µB)\n    -0.50 eV, counted as 7.8 sites/nm² (interstitial, 10 neighbours at 2.32–3.20 Å and the next at 3.55)\n  Σ5(310) tilt, clean 1.55 J/m² at 0 K:\n    -1.19 eV, counted as 11.6 sites/nm² (interstitial, with like sites only 2.81 Å apart, 9 neighbours at 2.31–3.02 Å and the next at 3.30)\n    -0.60 eV, counted as 11.6 sites/nm² (in place of one Ta, 0.3 Å from site 2, 10 neighbours at 2.51–3.16 Å and the next at 3.46, +1.0 µB)\n  Σ5(210) tilt, clean 1.50 J/m² at 0 K:\n    -1.16 eV, counted as 4.1 sites/nm² (interstitial, 9 neighbours at 2.39–2.82 Å and the next at 3.35)\n    Sites set aside, since the metal stayed rebuilt in the potential once the solute was gone: 1.\nTo the three boundaries together, at 750 K and a quarter of a monolayer, the free energy of segregation is -1.25 eV. It would be -1.08 without the vibrations and thermal expansion, which are the learned potential's, on the structures that it relaxed.\nThe isotherm gives every solute a lone atom's energy, even on neighbouring sites. If only every second one could fill where like sites are marked as close, and no site but those listed, the free energy would be -1.10 eV.", "cells": [{"cell": "clean grain", "k_mesh": [4, 4, 4], "energy_eV": -1272872.4726593425, "stress_GPa": [[-0.051, 0.0, -0.0], [0.0, -0.051, 0.0], [-0.0, 0.0, -0.051]], "total_site_moment_bohr_magnetons": 0.0, "start_made_by": "the ideal lattice", "start_angstrom": {"symbols": ["Ta", "Ta", "Ta", "Ta", "Ta", "Ta", "Ta", "Ta", "Ta", "Ta", "Ta", "Ta", "Ta", "Ta", "Ta", "Ta", "Ta", "Ta", "Ta", "Ta", "Ta", "Ta", "Ta", "Ta", "Ta", "Ta", "Ta", "Ta", "Ta", "Ta", "Ta", "Ta", "Ta", "Ta", "Ta", "Ta", "Ta", "Ta", "Ta", "Ta", "Ta", "Ta", "Ta", "Ta", "Ta", "Ta", "Ta", "Ta", "Ta", "Ta", "Ta", "Ta", "Ta", "Ta", "Ta", "Ta", "Ta", "Ta", "Ta", "Ta", "Ta", "Ta", "Ta", "Ta", "Ta", "Ta", "Ta", "Ta", "Ta", "Ta", "Ta", "Ta", "Ta", "Ta", "Ta", "Ta", "Ta", "Ta", "Ta", "Ta", "Ta", "Ta", "Ta", "Ta", "Ta", "Ta", "Ta", "Ta", "Ta", "Ta", "Ta", "Ta", "Ta", "Ta", "Ta", "Ta", "Ta", "Ta", "Ta", "Ta", "Ta", "Ta", "Ta", "Ta", "Ta", "Ta", "Ta", "Ta", "Ta", "Ta", "Ta", "Ta", "Ta", "Ta", "Ta", "Ta", "Ta", "Ta", "Ta", "Ta", "Ta", "Ta", "Ta", "Ta", "Ta", "Ta", "Ta", "Ta"], "cell": [[13.2208, 0.0, 0.0], [0.0, 13.2208, 0.0], [0.0, 0.0, 13.2208]], "positions": [[0.0, 0.0, 0.0], [1.6526, 1.6526, 1.6526], [0.0, 0.0, 3.3052], [1.6526, 1.6526, 4.9578], [0.0, 0.0, 6.6104], [1.6526, 1.6526, 8.263], [0.0, 0.0, 9.9156], [1.6526, 1.6526, 11.5682], [0.0, 3.3052, 0.0], [1.6526, 4.9578, 1.6526], [0.0, 3.3052, 3.3052], [1.6526, 4.9578, 4.9578], [0.0, 3.3052, 6.6104], [1.6526, 4.9578, 8.263], [0.0, 3.3052, 9.9156], [1.6526, 4.9578, 11.5682], [0.0, 6.6104, 0.0], [1.6526, 8.263, 1.6526], [0.0, 6.6104, 3.3052], [1.6526, 8.263, 4.9578], [0.0, 6.6104, 6.6104], [1.6526, 8.263, 8.263], [0.0, 6.6104, 9.9156], [1.6526, 8.263, 11.5682], [0.0, 9.9156, 0.0], [1.6526, 11.5682, 1.6526], [0.0, 9.9156, 3.3052], [1.6526, 11.5682, 4.9578], [0.0, 9.9156, 6.6104], [1.6526, 11.5682, 8.263], [0.0, 9.9156, 9.9156], [1.6526, 11.5682, 11.5682], [3.3052, 0.0, 0.0], [4.9578, 1.6526, 1.6526], [3.3052, 0.0, 3.3052], [4.9578, 1.6526, 4.9578], [3.3052, 0.0, 6.6104], [4.9578, 1.6526, 8.263], [3.3052, 0.0, 9.9156], [4.9578, 1.6526, 11.5682], [3.3052, 3.3052, 0.0], [4.9578, 4.9578, 1.6526], [3.3052, 3.3052, 3.3052], [4.9578, 4.9578, 4.9578], [3.3052, 3.3052, 6.6104], [4.9578, 4.9578, 8.263], [3.3052, 3.3052, 9.9156], [4.9578, 4.9578, 11.5682], [3.3052, 6.6104, 0.0], [4.9578, 8.263, 1.6526], [3.3052, 6.6104, 3.3052], [4.9578, 8.263, 4.9578], [3.3052, 6.6104, 6.6104], [4.9578, 8.263, 8.263], [3.3052, 6.6104, 9.9156], [4.9578, 8.263, 11.5682], [3.3052, 9.9156, 0.0], [4.9578, 11.5682, 1.6526], [3.3052, 9.9156, 3.3052], [4.9578, 11.5682, 4.9578], [3.3052, 9.9156, 6.6104], [4.9578, 11.5682, 8.263], [3.3052, 9.9156, 9.9156], [4.9578, 11.5682, 11.5682], [6.6104, 0.0, 0.0], [8.263, 1.6526, 1.6526], [6.6104, 0.0, 3.3052], [8.263, 1.6526, 4.9578], [6.6104, 0.0, 6.6104], [8.263, 1.6526, 8.263], [6.6104, 0.0, 9.9156], [8.263, 1.6526, 11.5682], [6.6104, 3.3052, 0.0], [8.263, 4.9578, 1.6526], [6.6104, 3.3052, 3.3052], [8.263, 4.9578, 4.9578], [6.6104, 3.3052, 6.6104], [8.263, 4.9578, 8.263], [6.6104, 3.3052, 9.9156], [8.263, 4.9578, 11.5682], [6.6104, 6.6104, 0.0], [8.263, 8.263, 1.6526], [6.6104, 6.6104, 3.3052], [8.263, 8.263, 4.9578], [6.6104, 6.6104, 6.6104], [8.263, 8.263, 8.263], [6.6104, 6.6104, 9.9156], [8.263, 8.263, 11.5682], [6.6104, 9.9156, 0.0], [8.263, 11.5682, 1.6526], [6.6104, 9.9156, 3.3052], [8.263, 11.5682, 4.9578], [6.6104, 9.9156, 6.6104], [8.263, 11.5682, 8.263], [6.6104, 9.9156, 9.9156], [8.263, 11.5682, 11.5682], [9.9156, 0.0, 0.0], [11.5682, 1.6526, 1.6526], [9.9156, 0.0, 3.3052], [11.5682, 1.6526, 4.9578], [9.9156, 0.0, 6.6104], [11.5682, 1.6526, 8.263], [9.9156, 0.0, 9.9156], [11.5682, 1.6526, 11.5682], [9.9156, 3.3052, 0.0], [11.5682, 4.9578, 1.6526], [9.9156, 3.3052, 3.3052], [11.5682, 4.9578, 4.9578], [9.9156, 3.3052, 6.6104], [11.5682, 4.9578, 8.263], [9.9156, 3.3052, 9.9156], [11.5682, 4.9578, 11.5682], [9.9156, 6.6104, 0.0], [11.5682, 8.263, 1.6526], [9.9156, 6.6104, 3.3052], [11.5682, 8.263, 4.9578], [9.9156, 6.6104, 6.6104], [11.5682, 8.263, 8.263], [9.9156, 6.6104, 9.9156], [11.5682, 8.263, 11.5682], [9.9156, 9.9156, 0.0], [11.5682, 11.5682, 1.6526], [9.9156, 9.9156, 3.3052], [11.5682, 11.5682, 4.9578], [9.9156, 9.9156, 6.6104], [11.5682, 11.5682, 8.263], [9.9156, 9.9156, 9.9156], [11.5682, 11.5682, 11.5682]]}, "relaxed_by_dft_angstrom": {"symbols": ["Ta", "Ta", "Ta", "Ta", "Ta", "Ta", "Ta", "Ta", "Ta", "Ta", "Ta", "Ta", "Ta", "Ta", "Ta", "Ta", "Ta", "Ta", "Ta", "Ta", "Ta", "Ta", "Ta", "Ta", "Ta", "Ta", "Ta", "Ta", "Ta", "Ta", "Ta", "Ta", "Ta", "Ta", "Ta", "Ta", "Ta", "Ta", "Ta", "Ta", "Ta", "Ta", "Ta", "Ta", "Ta", "Ta", "Ta", "Ta", "Ta", "Ta", "Ta", "Ta", "Ta", "Ta", "Ta", "Ta", "Ta", "Ta", "Ta", "Ta", "Ta", "Ta", "Ta", "Ta", "Ta", "Ta", "Ta", "Ta", "Ta", "Ta", "Ta", "Ta", "Ta", "Ta", "Ta", "Ta", "Ta", "Ta", "Ta", "Ta", "Ta", "Ta", "Ta", "Ta", "Ta", "Ta", "Ta", "Ta", "Ta", "Ta", "Ta", "Ta", "Ta", "Ta", "Ta", "Ta", "Ta", "Ta", "Ta", "Ta", "Ta", "Ta", "Ta", "Ta", "Ta", "Ta", "Ta", "Ta", "Ta", "Ta", "Ta", "Ta", "Ta", "Ta", "Ta", "Ta", "Ta", "Ta", "Ta", "Ta", "Ta", "Ta", "Ta", "Ta", "Ta", "Ta", "Ta", "Ta"], "cell": [[13.2208, 0.0, 0.0], [0.0, 13.2208, 0.0], [0.0, 0.0, 13.2208]], "positions": [[-0.0, -0.0, -0.0], [1.6526, 1.6526, 1.6526], [-0.0, -0.0, 3.3052], [1.6526, 1.6526, 4.9578], [-0.0, -0.0, 6.6104], [1.6526, 1.6526, 8.263], [-0.0, -0.0, 9.9156], [1.6526, 1.6526, 11.5682], [-0.0, 3.3052, -0.0], [1.6526, 4.9578, 1.6526], [-0.0, 3.3052, 3.3052], [1.6526, 4.9578, 4.9578], [-0.0, 3.3052, 6.6104], [1.6526, 4.9578, 8.263], [-0.0, 3.3052, 9.9156], [1.6526, 4.9578, 11.5682], [-0.0, 6.6104, -0.0], [1.6526, 8.263, 1.6526], [-0.0, 6.6104, 3.3052], [1.6526, 8.263, 4.9578], [-0.0, 6.6104, 6.6104], [1.6526, 8.263, 8.263], [-0.0, 6.6104, 9.9156], [1.6526, 8.263, 11.5682], [-0.0, 9.9156, -0.0], [1.6526, 11.5682, 1.6526], [-0.0, 9.9156, 3.3052], [1.6526, 11.5682, 4.9578], [-0.0, 9.9156, 6.6104], [1.6526, 11.5682, 8.263], [-0.0, 9.9156, 9.9156], [1.6526, 11.5682, 11.5682], [3.3052, -0.0, -0.0], [4.9578, 1.6526, 1.6526], [3.3052, -0.0, 3.3052], [4.9578, 1.6526, 4.9578], [3.3052, -0.0, 6.6104], [4.9578, 1.6526, 8.263], [3.3052, -0.0, 9.9156], [4.9578, 1.6526, 11.5682], [3.3052, 3.3052, -0.0], [4.9578, 4.9578, 1.6526], [3.3052, 3.3052, 3.3052], [4.9578, 4.9578, 4.9578], [3.3052, 3.3052, 6.6104], [4.9578, 4.9578, 8.263], [3.3052, 3.3052, 9.9156], [4.9578, 4.9578, 11.5682], [3.3052, 6.6104, -0.0], [4.9578, 8.263, 1.6526], [3.3052, 6.6104, 3.3052], [4.9578, 8.263, 4.9578], [3.3052, 6.6104, 6.6104], [4.9578, 8.263, 8.263], [3.3052, 6.6104, 9.9156], [4.9578, 8.263, 11.5682], [3.3052, 9.9156, -0.0], [4.9578, 11.5682, 1.6526], [3.3052, 9.9156, 3.3052], [4.9578, 11.5682, 4.9578], [3.3052, 9.9156, 6.6104], [4.9578, 11.5682, 8.263], [3.3052, 9.9156, 9.9156], [4.9578, 11.5682, 11.5682], [6.6104, -0.0, -0.0], [8.263, 1.6526, 1.6526], [6.6104, -0.0, 3.3052], [8.263, 1.6526, 4.9578], [6.6104, -0.0, 6.6104], [8.263, 1.6526, 8.263], [6.6104, -0.0, 9.9156], [8.263, 1.6526, 11.5682], [6.6104, 3.3052, -0.0], [8.263, 4.9578, 1.6526], [6.6104, 3.3052, 3.3052], [8.263, 4.9578, 4.9578], [6.6104, 3.3052, 6.6104], [8.263, 4.9578, 8.263], [6.6104, 3.3052, 9.9156], [8.263, 4.9578, 11.5682], [6.6104, 6.6104, -0.0], [8.263, 8.263, 1.6526], [6.6104, 6.6104, 3.3052], [8.263, 8.263, 4.9578], [6.6104, 6.6104, 6.6104], [8.263, 8.263, 8.263], [6.6104, 6.6104, 9.9156], [8.263, 8.263, 11.5682], [6.6104, 9.9156, -0.0], [8.263, 11.5682, 1.6526], [6.6104, 9.9156, 3.3052], [8.263, 11.5682, 4.9578], [6.6104, 9.9156, 6.6104], [8.263, 11.5682, 8.263], [6.6104, 9.9156, 9.9156], [8.263, 11.5682, 11.5682], [9.9156, -0.0, -0.0], [11.5682, 1.6526, 1.6526], [9.9156, -0.0, 3.3052], [11.5682, 1.6526, 4.9578], [9.9156, -0.0, 6.6104], [11.5682, 1.6526, 8.263], [9.9156, -0.0, 9.9156], [11.5682, 1.6526, 11.5682], [9.9156, 3.3052, -0.0], [11.5682, 4.9578, 1.6526], [9.9156, 3.3052, 3.3052], [11.5682, 4.9578, 4.9578], [9.9156, 3.3052, 6.6104], [11.5682, 4.9578, 8.263], [9.9156, 3.3052, 9.9156], [11.5682, 4.9578, 11.5682], [9.9156, 6.6104, -0.0], [11.5682, 8.263, 1.6526], [9.9156, 6.6104, 3.3052], [11.5682, 8.263, 4.9578], [9.9156, 6.6104, 6.6104], [11.5682, 8.263, 8.263], [9.9156, 6.6104, 9.9156], [11.5682, 8.263, 11.5682], [9.9156, 9.9156, -0.0], [11.5682, 11.5682, 1.6526], [9.9156, 9.9156, 3.3052], [11.5682, 11.5682, 4.9578], [9.9156, 9.9156, 6.6104], [11.5682, 11.5682, 8.263], [9.9156, 9.9156, 9.9156], [11.5682, 11.5682, 11.5682]]}}, {"cell": "grain with one Co", "site": "in place of one Ta, 14 neighbours at 2.78–3.33 Å and the next at 4.66, +1.4 µB", "energy_from_the_grain_eV": 0.0, "dft_version": "0.2.0", "k_mesh": [4, 4, 4], "energy_eV": -1268059.6218810054, "stress_GPa": [[0.5881, -0.0, -0.0], [-0.0, 0.5881, -0.0], [-0.0, -0.0, 0.5881]], "total_site_moment_bohr_magnetons": 0.87, "start_made_by": "relaxation in the learned potential PET-OMat", "start_angstrom": {"symbols": ["Co", "Ta", "Ta", "Ta", "Ta", "Ta", "Ta", "Ta", "Ta", "Ta", "Ta", "Ta", "Ta", "Ta", "Ta", "Ta", "Ta", "Ta", "Ta", "Ta", "Ta", "Ta", "Ta", "Ta", "Ta", "Ta", "Ta", "Ta", "Ta", "Ta", "Ta", "Ta", "Ta", "Ta", "Ta", "Ta", "Ta", "Ta", "Ta", "Ta", "Ta", "Ta", "Ta", "Ta", "Ta", "Ta", "Ta", "Ta", "Ta", "Ta", "Ta", "Ta", "Ta", "Ta", "Ta", "Ta", "Ta", "Ta", "Ta", "Ta", "Ta", "Ta", "Ta", "Ta", "Ta", "Ta", "Ta", "Ta", "Ta", "Ta", "Ta", "Ta", "Ta", "Ta", "Ta", "Ta", "Ta", "Ta", "Ta", "Ta", "Ta", "Ta", "Ta", "Ta", "Ta", "Ta", "Ta", "Ta", "Ta", "Ta", "Ta", "Ta", "Ta", "Ta", "Ta", "Ta", "Ta", "Ta", "Ta", "Ta", "Ta", "Ta", "Ta", "Ta", "Ta", "Ta", "Ta", "Ta", "Ta", "Ta", "Ta", "Ta", "Ta", "Ta", "Ta", "Ta", "Ta", "Ta", "Ta", "Ta", "Ta", "Ta", "Ta", "Ta", "Ta", "Ta", "Ta", "Ta"], "cell": [[13.2208, 0.0, 0.0], [0.0, 13.2208, 0.0], [0.0, 0.0, 13.2208]], "positions": [[0.000457, 0.001355, 0.004553], [1.609155, 1.610053, 1.61325], [0.000457, 0.001355, 3.333534], [1.653964, 1.654862, 4.947102], [0.000457, 0.001355, 6.614953], [1.653964, 1.654862, 8.282804], [0.000457, 0.001355, 9.896371], [1.609155, 1.610053, 11.616655], [0.000457, 3.330337, 0.004553], [1.653964, 4.943905, 1.658059], [0.000457, 3.294491, 3.297689], [1.652411, 4.959007, 4.962204], [0.000457, 3.29879, 6.614953], [1.652411, 4.959007, 8.267702], [0.000457, 3.294491, 9.932217], [1.653964, 4.943905, 11.571846], [0.000457, 6.611755, 0.004553], [1.653964, 8.279606, 1.658059], [0.000457, 6.611755, 3.301987], [1.652411, 8.264504, 4.962204], [0.000457, 6.611755, 6.614953], [1.652411, 8.264504, 8.267702], [0.000457, 6.611755, 9.927918], [1.653964, 8.279606, 11.571846], [0.000457, 9.893174, 0.004553], [1.609155, 11.613458, 1.61325], [0.000457, 9.929019, 3.297689], [1.653964, 11.568649, 4.947102], [0.000457, 9.924721, 6.614953], [1.653964, 11.568649, 8.282804], [0.000457, 9.929019, 9.932217], [1.609155, 11.613458, 11.616655], [3.329439, 0.001355, 0.004553], [4.943007, 1.654862, 1.658059], [3.293593, 0.001355, 3.297689], [4.958108, 1.653309, 4.962204], [3.297892, 0.001355, 6.614953], [4.958108, 1.653309, 8.267702], [3.293593, 0.001355, 9.932217], [4.943007, 1.654862, 11.571846], [3.293593, 3.294491, 0.004553], [4.958108, 4.959007, 1.656506], [3.293786, 3.294684, 3.297882], [4.956744, 4.957642, 4.960839], [3.301654, 3.302552, 6.614953], [4.956744, 4.957642, 8.269066], [3.293786, 3.294684, 9.932024], [4.958108, 4.959007, 11.573399], [3.297892, 6.611755, 0.004553], [4.958108, 8.264504, 1.656506], [3.301654, 6.611755, 3.30575], [4.956744, 8.265869, 4.960839], [3.309452, 6.611755, 6.614953], [4.956744, 8.265869, 8.269066], [3.301654, 6.611755, 9.924156], [4.958108, 8.264504, 11.573399], [3.293593, 9.929019, 0.004553], [4.943007, 11.568649, 1.658059], [3.293786, 9.928827, 3.297882], [4.958108, 11.570202, 4.962204], [3.301654, 9.920958, 6.614953], [4.958108, 11.570202, 8.267702], [3.293786, 9.928827, 9.932024], [4.943007, 11.568649, 11.571846], [6.610857, 0.001355, 0.004553], [8.278708, 1.654862, 1.658059], [6.610857, 0.001355, 3.301987], [8.263606, 1.653309, 4.962204], [6.610857, 0.001355, 6.614953], [8.263606, 1.653309, 8.267702], [6.610857, 0.001355, 9.927918], [8.278708, 1.654862, 11.571846], [6.610857, 3.29879, 0.004553], [8.263606, 4.959007, 1.656506], [6.610857, 3.302552, 3.30575], [8.264971, 4.957642, 4.960839], [6.610857, 3.31035, 6.614953], [8.264971, 4.957642, 8.269066], [6.610857, 3.302552, 9.924156], [8.263606, 4.959007, 11.573399], [6.610857, 6.611755, 0.004553], [8.263606, 8.264504, 1.656506], [6.610857, 6.611755, 3.313547], [8.264971, 8.265869, 4.960839], [6.610857, 6.611755, 6.614953], [8.264971, 8.265869, 8.269066], [6.610857, 6.611755, 9.916358], [8.263606, 8.264504, 11.573399], [6.610857, 9.924721, 0.004553], [8.278708, 11.568649, 1.658059], [6.610857, 9.920958, 3.30575], [8.263606, 11.570202, 4.962204], [6.610857, 9.913161, 6.614953], [8.263606, 11.570202, 8.267702], [6.610857, 9.920958, 9.924156], [8.278708, 11.568649, 11.571846], [9.892276, 0.001355, 0.004553], [11.61256, 1.610053, 1.61325], [9.928121, 0.001355, 3.297689], [11.567751, 1.654862, 4.947102], [9.923823, 0.001355, 6.614953], [11.567751, 1.654862, 8.282804], [9.928121, 0.001355, 9.932217], [11.61256, 1.610053, 11.616655], [9.928121, 3.294491, 0.004553], [11.567751, 4.943905, 1.658059], [9.927928, 3.294684, 3.297882], [11.569304, 4.959007, 4.962204], [9.92006, 3.302552, 6.614953], [11.569304, 4.959007, 8.267702], [9.927928, 3.294684, 9.932024], [11.567751, 4.943905, 11.571846], [9.923823, 6.611755, 0.004553], [11.567751, 8.279606, 1.658059], [9.92006, 6.611755, 3.30575], [11.569304, 8.264504, 4.962204], [9.912263, 6.611755, 6.614953], [11.569304, 8.264504, 8.267702], [9.92006, 6.611755, 9.924156], [11.567751, 8.279606, 11.571846], [9.928121, 9.929019, 0.004553], [11.61256, 11.613458, 1.61325], [9.927928, 9.928827, 3.297882], [11.567751, 11.568649, 4.947102], [9.92006, 9.920958, 6.614953], [11.567751, 11.568649, 8.282804], [9.927928, 9.928827, 9.932024], [11.61256, 11.613458, 11.616655]]}, "relaxed_by_dft_angstrom": {"symbols": ["Co", "Ta", "Ta", "Ta", "Ta", "Ta", "Ta", "Ta", "Ta", "Ta", "Ta", "Ta", "Ta", "Ta", "Ta", "Ta", "Ta", "Ta", "Ta", "Ta", "Ta", "Ta", "Ta", "Ta", "Ta", "Ta", "Ta", "Ta", "Ta", "Ta", "Ta", "Ta", "Ta", "Ta", "Ta", "Ta", "Ta", "Ta", "Ta", "Ta", "Ta", "Ta", "Ta", "Ta", "Ta", "Ta", "Ta", "Ta", "Ta", "Ta", "Ta", "Ta", "Ta", "Ta", "Ta", "Ta", "Ta", "Ta", "Ta", "Ta", "Ta", "Ta", "Ta", "Ta", "Ta", "Ta", "Ta", "Ta", "Ta", "Ta", "Ta", "Ta", "Ta", "Ta", "Ta", "Ta", "Ta", "Ta", "Ta", "Ta", "Ta", "Ta", "Ta", "Ta", "Ta", "Ta", "Ta", "Ta", "Ta", "Ta", "Ta", "Ta", "Ta", "Ta", "Ta", "Ta", "Ta", "Ta", "Ta", "Ta", "Ta", "Ta", "Ta", "Ta", "Ta", "Ta", "Ta", "Ta", "Ta", "Ta", "Ta", "Ta", "Ta", "Ta", "Ta", "Ta", "Ta", "Ta", "Ta", "Ta", "Ta", "Ta", "Ta", "Ta", "Ta", "Ta", "Ta", "Ta"], "cell": [[13.2208, 0.0, 0.0], [0.0, 13.2208, 0.0], [0.0, 0.0, 13.2208]], "positions": [[0.000457, 0.001355, 0.004553], [1.608078, 1.608976, 1.612173], [0.000457, 0.001355, 3.338313], [1.651862, 1.65276, 4.947393], [0.000457, 0.001355, 6.614953], [1.651862, 1.65276, 8.282513], [0.000457, 0.001355, 9.891593], [1.608078, 1.608976, 11.617732], [0.000457, 3.335115, 0.004553], [1.651862, 4.944195, 1.655958], [0.000457, 3.293949, 3.297146], [1.652577, 4.956098, 4.959296], [0.000457, 3.299623, 6.614953], [1.652577, 4.956098, 8.27061], [0.000457, 3.293949, 9.932759], [1.651862, 4.944195, 11.573948], [0.000457, 6.611755, 0.004553], [1.651862, 8.279315, 1.655958], [0.000457, 6.611755, 3.302821], [1.652577, 8.267412, 4.959296], [0.000457, 6.611755, 6.614953], [1.652577, 8.267412, 8.27061], [0.000457, 6.611755, 9.927085], [1.651862, 8.279315, 11.573948], [0.000457, 9.888395, 0.004553], [1.608078, 11.614535, 1.612173], [0.000457, 9.929562, 3.297146], [1.651862, 11.57075, 4.947393], [0.000457, 9.923887, 6.614953], [1.651862, 11.57075, 8.282513], [0.000457, 9.929562, 9.932759], [1.608078, 11.614535, 11.617732], [3.334217, 0.001355, 0.004553], [4.943297, 1.65276, 1.655958], [3.293051, 0.001355, 3.297146], [4.9552, 1.653475, 4.959296], [3.298725, 0.001355, 6.614953], [4.9552, 1.653475, 8.27061], [3.293051, 0.001355, 9.932759], [4.943297, 1.65276, 11.573948], [3.293051, 3.293949, 0.004553], [4.9552, 4.956098, 1.656673], [3.292375, 3.293273, 3.296471], [4.957556, 4.958454, 4.961652], [3.299528, 3.300426, 6.614953], [4.957556, 4.958454, 8.268254], [3.292375, 3.293273, 9.933435], [4.9552, 4.956098, 11.573233], [3.298725, 6.611755, 0.004553], [4.9552, 8.267412, 1.656673], [3.299528, 6.611755, 3.303623], [4.957556, 8.265056, 4.961652], [3.304116, 6.611755, 6.614953], [4.957556, 8.265056, 8.268254], [3.299528, 6.611755, 9.926282], [4.9552, 8.267412, 11.573233], [3.293051, 9.929562, 0.004553], [4.943297, 11.57075, 1.655958], [3.292375, 9.930238, 3.296471], [4.9552, 11.570035, 4.959296], [3.299528, 9.923085, 6.614953], [4.9552, 11.570035, 8.27061], [3.292375, 9.930238, 9.933435], [4.943297, 11.57075, 11.573948], [6.610857, 0.001355, 0.004553], [8.278417, 1.65276, 1.655958], [6.610857, 0.001355, 3.302821], [8.266514, 1.653475, 4.959296], [6.610857, 0.001355, 6.614953], [8.266514, 1.653475, 8.27061], [6.610857, 0.001355, 9.927085], [8.278417, 1.65276, 11.573948], [6.610857, 3.299623, 0.004553], [8.266514, 4.956098, 1.656673], [6.610857, 3.300426, 3.303623], [8.264158, 4.958454, 4.961652], [6.610857, 3.305014, 6.614953], [8.264158, 4.958454, 8.268254], [6.610857, 3.300426, 9.926282], [8.266514, 4.956098, 11.573233], [6.610857, 6.611755, 0.004553], [8.266514, 8.267412, 1.656673], [6.610857, 6.611755, 3.308212], [8.264158, 8.265056, 4.961652], [6.610857, 6.611755, 6.614953], [8.264158, 8.265056, 8.268254], [6.610857, 6.611755, 9.921694], [8.266514, 8.267412, 11.573233], [6.610857, 9.923887, 0.004553], [8.278417, 11.57075, 1.655958], [6.610857, 9.923085, 3.303623], [8.266514, 11.570035, 4.959296], [6.610857, 9.918497, 6.614953], [8.266514, 11.570035, 8.27061], [6.610857, 9.923085, 9.926282], [8.278417, 11.57075, 11.573948], [9.887497, 0.001355, 0.004553], [11.613637, 1.608976, 1.612173], [9.928664, 0.001355, 3.297146], [11.569852, 1.65276, 4.947393], [9.922989, 0.001355, 6.614953], [11.569852, 1.65276, 8.282513], [9.928664, 0.001355, 9.932759], [11.613637, 1.608976, 11.617732], [9.928664, 3.293949, 0.004553], [11.569852, 4.944195, 1.655958], [9.929339, 3.293273, 3.296471], [11.569137, 4.956098, 4.959296], [9.922187, 3.300426, 6.614953], [11.569137, 4.956098, 8.27061], [9.929339, 3.293273, 9.933435], [11.569852, 4.944195, 11.573948], [9.922989, 6.611755, 0.004553], [11.569852, 8.279315, 1.655958], [9.922187, 6.611755, 3.303623], [11.569137, 8.267412, 4.959296], [9.917598, 6.611755, 6.614953], [11.569137, 8.267412, 8.27061], [9.922187, 6.611755, 9.926282], [11.569852, 8.279315, 11.573948], [9.928664, 9.929562, 0.004553], [11.613637, 11.614535, 1.612173], [9.929339, 9.930238, 3.296471], [11.569852, 11.57075, 4.947393], [9.922187, 9.923085, 6.614953], [11.569852, 11.57075, 8.282513], [9.929339, 9.930238, 9.933435], [11.613637, 11.614535, 11.617732]]}}, {"cell": "clean Σ11(332) tilt boundary", "k_mesh": [4, 6, 1], "energy_eV": -795537.3763485311, "stress_GPa": [[-1.1712, 0.0, -0.0], [0.0, -0.2354, -0.0], [-0.0, -0.0, 0.5971]], "total_site_moment_bohr_magnetons": 0.0, "start_made_by": "relaxation in the learned potential PET-OMat", "start_angstrom": {"symbols": ["Ta", "Ta", "Ta", "Ta", "Ta", "Ta", "Ta", "Ta", "Ta", "Ta", "Ta", "Ta", "Ta", "Ta", "Ta", "Ta", "Ta", "Ta", "Ta", "Ta", "Ta", "Ta", "Ta", "Ta", "Ta", "Ta", "Ta", "Ta", "Ta", "Ta", "Ta", "Ta", "Ta", "Ta", "Ta", "Ta", "Ta", "Ta", "Ta", "Ta", "Ta", "Ta", "Ta", "Ta", "Ta", "Ta", "Ta", "Ta", "Ta", "Ta", "Ta", "Ta", "Ta", "Ta", "Ta", "Ta", "Ta", "Ta", "Ta", "Ta", "Ta", "Ta", "Ta", "Ta", "Ta", "Ta", "Ta", "Ta", "Ta", "Ta", "Ta", "Ta", "Ta", "Ta", "Ta", "Ta", "Ta", "Ta", "Ta", "Ta"], "cell": [[9.348517, -0.0, 0.0], [0.0, 5.481054, 0.0], [0.0, 0.0, 28.438871]], "positions": [[5.85317, 3.288017, 21.998238], [8.190299, 1.697845, 22.157247], [5.85317, 0.303761, 23.309575], [8.190299, 4.204985, 23.75922], [5.85317, 2.772866, 24.645534], [8.190299, 1.244891, 25.220324], [5.85317, 5.255271, 26.006333], [8.190299, 3.755041, 26.669525], [5.85317, 2.259734, 27.398179], [8.190299, 0.774273, 28.089296], [1.178911, 4.753083, 0.368578], [3.51604, 3.267622, 1.059695], [1.178911, 1.772315, 1.788349], [3.51604, 0.272085, 2.45154], [1.178911, 4.282465, 3.23755], [3.51604, 2.75449, 3.81234], [1.178911, 1.322371, 4.698653], [3.51604, 5.223596, 5.148298], [1.178911, 3.829511, 6.300626], [3.51604, 2.239339, 6.459635], [5.85317, 0.54749, 20.679071], [3.51604, 4.438372, 20.520062], [5.85317, 3.044288, 19.367734], [3.51604, 1.464458, 18.918089], [5.85317, 0.032339, 18.031776], [3.51604, 3.985418, 17.456985], [5.85317, 2.514744, 16.670976], [3.51604, 1.014514, 16.007784], [5.85317, 5.000261, 15.27913], [3.51604, 3.5148, 14.588013], [5.85317, 2.012556, 13.86986], [3.51604, 0.527095, 13.178743], [5.85317, 4.512842, 12.450089], [3.51604, 3.012612, 11.786898], [5.85317, 1.541938, 11.000888], [3.51604, 5.495017, 10.426098], [5.85317, 4.062898, 9.539785], [3.51604, 2.483068, 9.09014], [5.85317, 1.088984, 7.937812], [3.51604, 4.979866, 7.778803], [1.178911, 3.288017, 21.998238], [3.51604, 1.697845, 22.157247], [1.178911, 0.303761, 23.309575], [3.51604, 4.204985, 23.75922], [1.178911, 2.772866, 24.645534], [3.51604, 1.244891, 25.220324], [1.178911, 5.255271, 26.006333], [3.51604, 3.755041, 26.669525], [1.178911, 2.259734, 27.398179], [3.51604, 0.774273, 28.089296], [5.85317, 4.753083, 0.368578], [8.190299, 3.267622, 1.059695], [5.85317, 1.772315, 1.788349], [8.190299, 0.272085, 2.45154], [5.85317, 4.282465, 3.23755], [8.190299, 2.75449, 3.81234], [5.85317, 1.322371, 4.698653], [8.190299, 5.223596, 5.148298], [5.85317, 3.829511, 6.300626], [8.190299, 2.239339, 6.459635], [1.178911, 0.54749, 20.679071], [8.190299, 4.438372, 20.520062], [1.178911, 3.044288, 19.367734], [8.190299, 1.464458, 18.918089], [1.178911, 0.032339, 18.031776], [8.190299, 3.985418, 17.456985], [1.178911, 2.514744, 16.670976], [8.190299, 1.014514, 16.007784], [1.178911, 5.000261, 15.27913], [8.190299, 3.5148, 14.588013], [1.178911, 2.012556, 13.86986], [8.190299, 0.527095, 13.178743], [1.178911, 4.512842, 12.450089], [8.190299, 3.012612, 11.786898], [1.178911, 1.541938, 11.000888], [8.190299, 5.495017, 10.426098], [1.178911, 4.062898, 9.539785], [8.190299, 2.483068, 9.09014], [1.178911, 1.088984, 7.937812], [8.190299, 4.979866, 7.778803]]}, "relaxed_by_dft_angstrom": {"symbols": ["Ta", "Ta", "Ta", "Ta", "Ta", "Ta", "Ta", "Ta", "Ta", "Ta", "Ta", "Ta", "Ta", "Ta", "Ta", "Ta", "Ta", "Ta", "Ta", "Ta", "Ta", "Ta", "Ta", "Ta", "Ta", "Ta", "Ta", "Ta", "Ta", "Ta", "Ta", "Ta", "Ta", "Ta", "Ta", "Ta", "Ta", "Ta", "Ta", "Ta", "Ta", "Ta", "Ta", "Ta", "Ta", "Ta", "Ta", "Ta", "Ta", "Ta", "Ta", "Ta", "Ta", "Ta", "Ta", "Ta", "Ta", "Ta", "Ta", "Ta", "Ta", "Ta", "Ta", "Ta", "Ta", "Ta", "Ta", "Ta", "Ta", "Ta", "Ta", "Ta", "Ta", "Ta", "Ta", "Ta", "Ta", "Ta", "Ta", "Ta"], "cell": [[9.348517, 0.0, 0.0], [0.0, 5.481054, 0.0], [0.0, 0.0, 28.438871]], "positions": [[5.85317, 3.276907, 22.007312], [8.190299, 1.690925, 22.125969], [5.85317, 0.286751, 23.280063], [8.190299, 4.209502, 23.778379], [5.85317, 2.76092, 24.634595], [8.190299, 1.24872, 25.24678], [5.85317, 5.25203, 25.992654], [8.190299, 3.761861, 26.69059], [5.85317, 2.259478, 27.392755], [8.190299, 0.776285, 28.102519], [1.178911, 4.751072, 0.355355], [3.51604, 3.267878, 1.065118], [1.178911, 1.765496, 1.767283], [3.51604, 0.275326, 2.46522], [1.178911, 4.278636, 3.211094], [3.51604, 2.766436, 3.823278], [1.178911, 1.317854, 4.679494], [3.51604, 5.240605, 5.17781], [1.178911, 3.836431, 6.331905], [3.51604, 2.250449, 6.450561], [5.85317, 0.53638, 20.669997], [3.51604, 4.431452, 20.55134], [5.85317, 3.027278, 19.397246], [3.51604, 1.468975, 18.89893], [5.85317, 0.020393, 18.042714], [3.51604, 3.989247, 17.430529], [5.85317, 2.511503, 16.684655], [3.51604, 1.021334, 15.986719], [5.85317, 5.000005, 15.284554], [3.51604, 3.516812, 14.57479], [5.85317, 2.010545, 13.883083], [3.51604, 0.527351, 13.17332], [5.85317, 4.506023, 12.471155], [3.51604, 3.015853, 11.773218], [5.85317, 1.538109, 11.027344], [3.51604, 5.506963, 10.41516], [5.85317, 4.058381, 9.558944], [3.51604, 2.500078, 9.060628], [5.85317, 1.095904, 7.906533], [3.51604, 4.990976, 7.787877], [1.178911, 3.276907, 22.007312], [3.51604, 1.690925, 22.125969], [1.178911, 0.286751, 23.280063], [3.51604, 4.209502, 23.778379], [1.178911, 2.76092, 24.634595], [3.51604, 1.24872, 25.24678], [1.178911, 5.25203, 25.992654], [3.51604, 3.761861, 26.69059], [1.178911, 2.259478, 27.392755], [3.51604, 0.776285, 28.102519], [5.85317, 4.751072, 0.355355], [8.190299, 3.267878, 1.065118], [5.85317, 1.765496, 1.767283], [8.190299, 0.275326, 2.46522], [5.85317, 4.278636, 3.211094], [8.190299, 2.766436, 3.823278], [5.85317, 1.317854, 4.679494], [8.190299, 5.240605, 5.17781], [5.85317, 3.836431, 6.331905], [8.190299, 2.250449, 6.450561], [1.178911, 0.53638, 20.669997], [8.190299, 4.431452, 20.55134], [1.178911, 3.027278, 19.397246], [8.190299, 1.468975, 18.89893], [1.178911, 0.020393, 18.042714], [8.190299, 3.989247, 17.430529], [1.178911, 2.511503, 16.684655], [8.190299, 1.021334, 15.986719], [1.178911, 5.000005, 15.284554], [8.190299, 3.516812, 14.57479], [1.178911, 2.010545, 13.883083], [8.190299, 0.527351, 13.17332], [1.178911, 4.506023, 12.471155], [8.190299, 3.015853, 11.773218], [1.178911, 1.538109, 11.027344], [8.190299, 5.506963, 10.41516], [1.178911, 4.058381, 9.558944], [8.190299, 2.500078, 9.060628], [1.178911, 1.095904, 7.906533], [8.190299, 4.990976, 7.787877]]}}, {"cell": "Σ11(332) tilt boundary with one Co", "site": "in place of one Ta, 0.0 Å from site 1, with like sites only 3.05 Å apart, 12 neighbours at 2.51–3.30 Å and the next at 4.28, +1.3 µB", "energy_from_the_grain_eV": -0.559, "dft_version": "0.2.0", "k_mesh": [4, 6, 1], "energy_eV": -790725.065825004, "stress_GPa": [[-0.0862, -0.0, -0.0], [-0.0, 0.9163, 0.0264], [-0.0, 0.0264, 1.9647]], "total_site_moment_bohr_magnetons": 1.44, "start_made_by": "relaxation in the learned potential PET-OMat", "start_angstrom": {"symbols": ["Ta", "Ta", "Ta", "Ta", "Ta", "Ta", "Ta", "Ta", "Ta", "Ta", "Ta", "Ta", "Ta", "Ta", "Ta", "Ta", "Ta", "Ta", "Ta", "Ta", "Ta", "Ta", "Ta", "Ta", "Ta", "Ta", "Ta", "Ta", "Ta", "Ta", "Ta", "Ta", "Ta", "Ta", "Ta", "Ta", "Ta", "Ta", "Ta", "Ta", "Ta", "Ta", "Ta", "Ta", "Ta", "Ta", "Ta", "Ta", "Ta", "Ta", "Ta", "Ta", "Ta", "Ta", "Ta", "Ta", "Ta", "Ta", "Ta", "Co", "Ta", "Ta", "Ta", "Ta", "Ta", "Ta", "Ta", "Ta", "Ta", "Ta", "Ta", "Ta", "Ta", "Ta", "Ta", "Ta", "Ta", "Ta", "Ta", "Ta"], "cell": [[9.348517, 0.0, 0.0], [0.0, 5.481054, 0.0], [0.0, 0.0, 28.438871]], "positions": [[5.85676, 3.25243, 22.000072], [8.193998, 1.662456, 22.183065], [5.857408, 0.246779, 23.278763], [8.193998, 4.174735, 23.813347], [5.857816, 2.719914, 24.64654], [8.193998, 1.21482, 25.282462], [5.859229, 5.211126, 26.014327], [8.193998, 3.724339, 26.72858], [5.860196, 2.217765, 27.427159], [8.193998, 0.736563, 28.144919], [1.179038, 4.709574, 0.396162], [3.51974, 3.219609, 1.09742], [1.170223, 1.727948, 1.816414], [3.51974, 0.221896, 2.496724], [1.16528, 4.223706, 3.272439], [3.51974, 2.696841, 3.836305], [1.184985, 1.26182, 4.736069], [3.51974, 5.175444, 5.195314], [1.014203, 3.726992, 6.412391], [3.51974, 2.259934, 6.434934], [5.857046, 0.571277, 20.65614], [3.51974, 4.46113, 20.591498], [5.85787, 3.076982, 19.37953], [3.51974, 1.508669, 18.905083], [5.858554, 0.067074, 18.023803], [3.51974, 4.026206, 17.424546], [5.859372, 2.555685, 16.663296], [3.51974, 1.06076, 15.972737], [5.860938, 5.044528, 15.26175], [3.51974, 3.559052, 14.554049], [5.862965, 2.055756, 13.854992], [3.51974, 0.570518, 13.151833], [5.86631, 4.549935, 12.442447], [3.51974, 3.062419, 11.746836], [5.873134, 1.588232, 11.002733], [3.51974, 5.557615, 10.388404], [5.87538, 4.088887, 9.538563], [3.51974, 2.529476, 9.028869], [5.855682, 1.136824, 7.92283], [3.51974, 5.012455, 7.778057], [1.18272, 3.25243, 22.000072], [3.51974, 1.660101, 22.18594], [1.182071, 0.246779, 23.278763], [3.51974, 4.173043, 23.812243], [1.181663, 2.719914, 24.64654], [3.51974, 1.211633, 25.281604], [1.18025, 5.211126, 26.014327], [3.51974, 3.722211, 26.723681], [1.179283, 2.217765, 27.427159], [3.51974, 0.730531, 28.136171], [5.860442, 4.709574, 0.396162], [8.193998, 3.220025, 1.127104], [5.869257, 1.727948, 1.816414], [8.193998, 0.233182, 2.514884], [5.8742, 4.223706, 3.272439], [8.193998, 2.72981, 3.941217], [5.854495, 1.26182, 4.736069], [8.193998, 5.272635, 5.188016], [6.025276, 3.726992, 6.412391], [8.193998, 2.22035, 6.387766], [1.182434, 0.571277, 20.65614], [8.193998, 4.461794, 20.588909], [1.181609, 3.076982, 19.37953], [8.193998, 1.509832, 18.902801], [1.180926, 0.067074, 18.023803], [8.193998, 4.028366, 17.420017], [1.180107, 2.555685, 16.663296], [8.193998, 1.064736, 15.96624], [1.178541, 5.044528, 15.26175], [8.193998, 3.563399, 14.539312], [1.176514, 2.055756, 13.854992], [8.193998, 0.580952, 13.127405], [1.17317, 4.549935, 12.442447], [8.193998, 3.063743, 11.686061], [1.166345, 1.588232, 11.002733], [8.193998, 5.580741, 10.336185], [1.1641, 4.088887, 9.538563], [8.193998, 2.586076, 8.851069], [1.183797, 1.136824, 7.92283], [8.193998, 5.123779, 7.742265]]}, "relaxed_by_dft_angstrom": {"symbols": ["Ta", "Ta", "Ta", "Ta", "Ta", "Ta", "Ta", "Ta", "Ta", "Ta", "Ta", "Ta", "Ta", "Ta", "Ta", "Ta", "Ta", "Ta", "Ta", "Ta", "Ta", "Ta", "Ta", "Ta", "Ta", "Ta", "Ta", "Ta", "Ta", "Ta", "Ta", "Ta", "Ta", "Ta", "Ta", "Ta", "Ta", "Ta", "Ta", "Ta", "Ta", "Ta", "Ta", "Ta", "Ta", "Ta", "Ta", "Ta", "Ta", "Ta", "Ta", "Ta", "Ta", "Ta", "Ta", "Ta", "Ta", "Ta", "Ta", "Co", "Ta", "Ta", "Ta", "Ta", "Ta", "Ta", "Ta", "Ta", "Ta", "Ta", "Ta", "Ta", "Ta", "Ta", "Ta", "Ta", "Ta", "Ta", "Ta", "Ta"], "cell": [[9.348517, 0.0, 0.0], [0.0, 5.481054, 0.0], [0.0, 0.0, 28.438871]], "positions": [[5.858351, 3.270706, 22.009612], [8.193998, 1.679524, 22.162489], [5.854964, 0.268876, 23.290218], [8.193998, 4.189986, 23.811816], [5.855628, 2.740382, 24.652499], [8.193998, 1.230546, 25.276162], [5.858604, 5.228841, 26.021223], [8.193998, 3.741364, 26.72472], [5.856741, 2.239707, 27.432631], [8.193998, 0.757096, 28.133456], [1.181163, 4.734255, 0.40103], [3.51974, 3.241736, 1.113268], [1.171399, 1.753791, 1.827643], [3.51974, 0.248963, 2.506443], [1.16337, 4.244556, 3.279833], [3.51974, 2.727106, 3.868689], [1.179887, 1.278336, 4.728052], [3.51974, 5.216439, 5.197325], [1.040325, 3.772505, 6.341051], [3.51974, 2.338137, 6.476458], [5.857284, 0.555152, 20.669032], [3.51974, 4.446943, 20.574377], [5.856854, 3.048941, 19.389288], [3.51974, 1.48442, 18.894372], [5.858027, 0.041506, 18.031765], [3.51974, 4.008026, 17.417547], [5.857022, 2.533992, 16.668144], [3.51974, 1.045336, 15.96986], [5.860304, 5.026202, 15.262334], [3.51974, 3.543659, 14.553359], [5.861785, 2.041982, 13.852291], [3.51974, 0.554651, 13.14813], [5.865048, 4.534047, 12.437034], [3.51974, 3.035783, 11.753229], [5.868357, 1.564563, 10.981708], [3.51974, 5.515778, 10.398794], [5.874113, 4.05849, 9.507375], [3.51974, 2.500169, 9.060593], [5.900472, 1.118902, 7.862811], [3.51974, 5.048306, 7.792213], [1.181128, 3.270706, 22.009612], [3.51974, 1.682326, 22.161383], [1.184515, 0.268876, 23.290218], [3.51974, 4.191169, 23.812513], [1.183851, 2.740382, 24.652499], [3.51974, 1.228899, 25.284078], [1.180875, 5.228841, 26.021223], [3.51974, 3.741255, 26.72701], [1.182738, 2.239707, 27.432631], [3.51974, 0.752769, 28.142694], [5.858316, 4.734255, 0.40103], [8.193998, 3.248346, 1.11834], [5.86808, 1.753791, 1.827643], [8.193998, 0.257084, 2.517636], [5.87611, 4.244556, 3.279833], [8.193998, 2.750713, 3.934671], [5.859592, 1.278336, 4.728052], [8.193998, 5.287228, 5.190218], [5.999155, 3.772505, 6.341051], [8.193998, 2.227316, 6.413172], [1.182195, 0.555152, 20.669032], [8.193998, 4.445068, 20.565372], [1.182626, 3.048941, 19.389288], [8.193998, 1.48458, 18.897943], [1.181452, 0.041506, 18.031765], [8.193998, 4.004724, 17.415856], [1.182458, 2.533992, 16.668144], [8.193998, 1.047488, 15.969175], [1.179175, 5.026202, 15.262334], [8.193998, 3.548064, 14.548767], [1.177695, 2.041982, 13.852291], [8.193998, 0.560914, 13.13404], [1.174431, 4.534047, 12.437034], [8.193998, 3.036801, 11.711596], [1.171122, 1.564563, 10.981708], [8.193998, 5.545786, 10.358456], [1.165366, 4.05849, 9.507375], [8.193998, 2.514115, 8.907487], [1.139008, 1.118902, 7.862811], [8.193998, 5.018266, 7.771853]]}}, {"cell": "Σ11(332) tilt boundary with one Co", "site": "interstitial, 10 neighbours at 2.32–3.20 Å and the next at 3.55", "energy_from_the_grain_eV": -0.498, "dft_version": "0.2.0", "k_mesh": [4, 6, 1], "energy_eV": -800669.2109329703, "stress_GPa": [[-1.8979, -0.0, -0.0], [-0.0, -1.1289, 0.3376], [-0.0, 0.3376, -2.2181]], "total_site_moment_bohr_magnetons": -0.0, "start_made_by": "relaxation in the learned potential PET-OMat", "start_angstrom": {"symbols": ["Ta", "Ta", "Ta", "Ta", "Ta", "Ta", "Ta", "Ta", "Ta", "Ta", "Ta", "Ta", "Ta", "Ta", "Ta", "Ta", "Ta", "Ta", "Ta", "Ta", "Ta", "Ta", "Ta", "Ta", "Ta", "Ta", "Ta", "Ta", "Ta", "Ta", "Ta", "Ta", "Ta", "Ta", "Ta", "Ta", "Ta", "Ta", "Ta", "Ta", "Ta", "Ta", "Ta", "Ta", "Ta", "Ta", "Ta", "Ta", "Ta", "Ta", "Ta", "Ta", "Ta", "Ta", "Ta", "Ta", "Ta", "Ta", "Ta", "Ta", "Ta", "Ta", "Ta", "Ta", "Ta", "Ta", "Ta", "Ta", "Ta", "Ta", "Ta", "Ta", "Ta", "Ta", "Ta", "Ta", "Ta", "Ta", "Ta", "Ta", "Co"], "cell": [[9.348517, 0.0, 0.0], [0.0, 5.481054, 0.0], [0.0, 0.0, 28.438871]], "positions": [[5.847748, 3.318015, 22.049749], [8.185355, 1.736334, 22.086473], [5.847748, 0.361003, 23.303735], [8.185479, 4.282596, 23.752204], [5.847748, 2.836582, 24.643258], [8.187272, 1.323214, 25.22268], [5.847748, 5.331878, 25.978698], [8.190738, 3.8424, 26.655887], [5.847748, 2.344507, 27.359627], [8.194551, 0.86101, 28.062463], [1.17349, 4.847833, 0.320956], [3.494244, 3.357428, 1.019143], [1.17349, 1.861477, 1.724824], [3.479148, 0.379721, 2.425872], [1.17349, 4.361589, 3.142843], [3.487376, 2.878219, 3.819262], [1.17349, 1.399056, 4.608886], [3.480384, 5.367148, 5.217431], [1.17349, 3.930992, 6.11178], [3.461994, 2.321904, 6.528716], [5.847748, 0.505037, 20.719633], [3.510215, 4.400965, 20.535992], [5.847748, 2.974832, 19.459289], [3.508007, 1.429304, 18.933009], [5.847748, -0.036448, 18.111211], [3.506228, 3.941542, 17.482589], [5.847748, 2.450148, 16.762077], [3.499594, 0.965967, 16.058365], [5.847748, 4.935182, 15.383165], [3.486305, 3.44857, 14.659195], [5.847748, 1.941228, 13.993548], [3.488276, 0.461972, 13.288686], [5.847748, 4.45008, 12.686523], [3.511159, 2.912699, 11.879977], [5.847748, 1.52083, 11.173199], [3.326159, 5.342305, 10.561961], [5.847748, 4.324221, 9.990127], [3.70996, 2.217554, 9.191631], [5.847748, 0.864739, 7.242912], [3.584496, 4.854617, 7.912022], [1.17349, 3.319931, 22.051634], [3.510141, 1.736334, 22.086473], [1.17349, 0.363845, 23.304767], [3.510017, 4.282596, 23.752204], [1.17349, 2.841218, 24.646074], [3.508224, 1.323214, 25.22268], [1.17349, 5.337713, 25.984538], [3.504758, 3.8424, 26.655887], [1.17349, 2.351515, 27.371082], [3.500945, 0.86101, 28.062463], [5.847748, 4.839781, 0.285509], [8.201252, 3.357428, 1.019143], [5.847748, 1.842562, 1.672324], [8.216348, 0.379721, 2.425872], [5.847748, 4.354462, 3.007805], [8.20812, 2.878219, 3.819262], [5.847748, 1.34414, 4.445937], [8.215112, 5.367148, 5.217431], [5.847748, 3.901232, 5.759016], [8.233502, 2.321904, 6.528716], [1.17349, 0.50692, 20.71775], [8.185281, 4.400965, 20.535992], [1.17349, 2.980103, 19.460186], [8.187489, 1.429304, 18.933009], [1.17349, -0.03281, 18.105691], [8.189269, 3.941542, 17.482589], [1.17349, 2.458237, 16.751473], [8.195903, 0.965967, 16.058365], [1.17349, 4.942064, 15.351653], [8.209191, 3.44857, 14.659195], [1.17349, 1.938646, 13.953762], [8.20722, 0.461972, 13.288686], [1.17349, 4.412232, 12.500138], [8.184338, 2.912699, 11.879977], [1.17349, 1.493287, 11.031422], [8.369337, 5.342305, 10.561961], [1.17349, 3.684497, 9.168126], [7.985537, 2.217554, 9.191631], [1.17349, 0.926524, 7.799283], [8.111, 4.854617, 7.912022], [5.847748, 3.225436, 7.975269]]}, "relaxed_by_dft_angstrom": {"symbols": ["Ta", "Ta", "Ta", "Ta", "Ta", "Ta", "Ta", "Ta", "Ta", "Ta", "Ta", "Ta", "Ta", "Ta", "Ta", "Ta", "Ta", "Ta", "Ta", "Ta", "Ta", "Ta", "Ta", "Ta", "Ta", "Ta", "Ta", "Ta", "Ta", "Ta", "Ta", "Ta", "Ta", "Ta", "Ta", "Ta", "Ta", "Ta", "Ta", "Ta", "Ta", "Ta", "Ta", "Ta", "Ta", "Ta", "Ta", "Ta", "Ta", "Ta", "Ta", "Ta", "Ta", "Ta", "Ta", "Ta", "Ta", "Ta", "Ta", "Ta", "Ta", "Ta", "Ta", "Ta", "Ta", "Ta", "Ta", "Ta", "Ta", "Ta", "Ta", "Ta", "Ta", "Ta", "Ta", "Ta", "Ta", "Ta", "Ta", "Ta", "Co"], "cell": [[9.348517, 0.0, 0.0], [0.0, 5.481054, 0.0], [0.0, 0.0, 28.438871]], "positions": [[5.847748, 3.288297, 22.027299], [8.184454, 1.708488, 22.129116], [5.847748, 0.318432, 23.283223], [8.184245, 4.25043, 23.762687], [5.847748, 2.799624, 24.626256], [8.184314, 1.297008, 25.222916], [5.847748, 5.299245, 25.968359], [8.18812, 3.816876, 26.652517], [5.847748, 2.316008, 27.351427], [8.192031, 0.838539, 28.055289], [1.17349, 4.825373, 0.322721], [3.501333, 3.334899, 1.016954], [1.17349, 1.843429, 1.731575], [3.486163, 0.354381, 2.412992], [1.17349, 4.341937, 3.163593], [3.488963, 2.84785, 3.813503], [1.17349, 1.369428, 4.604739], [3.483365, 5.330714, 5.196398], [1.17349, 3.896493, 6.03642], [3.440539, 2.294239, 6.553566], [5.847748, 0.522377, 20.696757], [3.508662, 4.422385, 20.567737], [5.847748, 3.001153, 19.443176], [3.509224, 1.451869, 18.946365], [5.847748, -0.011864, 18.096052], [3.508946, 3.965514, 17.488422], [5.847748, 2.478868, 16.757502], [3.501726, 0.992623, 16.064379], [5.847748, 4.965172, 15.381798], [3.484299, 3.482158, 14.671941], [5.847748, 1.980919, 13.9834], [3.493082, 0.502696, 13.30116], [5.847748, 4.492007, 12.651602], [3.489206, 2.960532, 11.900628], [5.847748, 1.633426, 11.191292], [3.293487, 5.357147, 10.595217], [5.847748, 4.577135, 9.888843], [3.74267, 2.186768, 9.22034], [5.847748, 0.84772, 7.244844], [3.580546, 4.844659, 7.925047], [1.17349, 3.286021, 22.03407], [3.511042, 1.708488, 22.129116], [1.17349, 0.318558, 23.293376], [3.511251, 4.25043, 23.762687], [1.17349, 2.805827, 24.633821], [3.511182, 1.297008, 25.222916], [1.17349, 5.307055, 25.973762], [3.507376, 3.816876, 26.652517], [1.17349, 2.322389, 27.363121], [3.503466, 0.838539, 28.055289], [5.847748, 4.822608, 0.28607], [8.194164, 3.334899, 1.016954], [5.847748, 1.830072, 1.688489], [8.209333, 0.354381, 2.412992], [5.847748, 4.333892, 3.046532], [8.206534, 2.84785, 3.813503], [5.847748, 1.324367, 4.451164], [8.212131, 5.330714, 5.196398], [5.847748, 3.840666, 5.751838], [8.254957, 2.294239, 6.553566], [1.17349, 0.520705, 20.71012], [8.186835, 4.422385, 20.567737], [1.17349, 3.005125, 19.451698], [8.186272, 1.451869, 18.946365], [1.17349, -0.006468, 18.105285], [8.186551, 3.965514, 17.488422], [1.17349, 2.484957, 16.753611], [8.19377, 0.992623, 16.064379], [1.17349, 4.975091, 15.368137], [8.211197, 3.482158, 14.671941], [1.17349, 1.967828, 13.962007], [8.202415, 0.502696, 13.30116], [1.17349, 4.448472, 12.515945], [8.206291, 2.960532, 11.900628], [1.17349, 1.574013, 11.017483], [8.40201, 5.357147, 10.595217], [1.17349, 3.65583, 9.075672], [7.952826, 2.186768, 9.22034], [1.17349, 0.905491, 7.755039], [8.114951, 4.844659, 7.925047], [5.847748, 3.218028, 8.014129]]}}, {"cell": "clean Σ5(310) tilt boundary", "k_mesh": [3, 3, 2], "energy_eV": -1073966.1591123475, "stress_GPa": [[4.445, -0.6152, -0.0], [-0.6152, 2.4712, -0.0], [-0.0, -0.0, -0.3537]], "total_site_moment_bohr_magnetons": 0.0, "start_made_by": "relaxation in the learned potential PET-OMat", "start_angstrom": {"symbols": ["Ta", "Ta", "Ta", "Ta", "Ta", "Ta", "Ta", "Ta", "Ta", "Ta", "Ta", "Ta", "Ta", "Ta", "Ta", "Ta", "Ta", "Ta", "Ta", "Ta", "Ta", "Ta", "Ta", "Ta", "Ta", "Ta", "Ta", "Ta", "Ta", "Ta", "Ta", "Ta", "Ta", "Ta", "Ta", "Ta", "Ta", "Ta", "Ta", "Ta", "Ta", "Ta", "Ta", "Ta", "Ta", "Ta", "Ta", "Ta", "Ta", "Ta", "Ta", "Ta", "Ta", "Ta", "Ta", "Ta", "Ta", "Ta", "Ta", "Ta", "Ta", "Ta", "Ta", "Ta", "Ta", "Ta", "Ta", "Ta", "Ta", "Ta", "Ta", "Ta", "Ta", "Ta", "Ta", "Ta", "Ta", "Ta", "Ta", "Ta", "Ta", "Ta", "Ta", "Ta", "Ta", "Ta", "Ta", "Ta", "Ta", "Ta", "Ta", "Ta", "Ta", "Ta", "Ta", "Ta", "Ta", "Ta", "Ta", "Ta", "Ta", "Ta", "Ta", "Ta", "Ta", "Ta", "Ta", "Ta"], "cell": [[9.9156, 0.0, 0.0], [0.0, 10.45196, 0.0], [0.0, 0.0, 19.384134]], "positions": [[1.905677, 3.169323, 15.113275], [3.270764, 1.072866, 16.340495], [3.306898, 4.195458, 17.277204], [1.675744, 2.128927, 18.342843], [9.922451, 0.007897, 19.390489], [3.295758, 3.112848, 1.054], [1.664604, 1.046316, 2.11964], [1.700738, 4.168909, 3.056348], [3.065825, 2.072451, 4.283569], [1.079377, 0.556333, 13.975636], [4.097064, 3.685856, 12.748415], [2.480598, 1.582468, 11.811707], [2.502044, 4.741917, 10.746067], [0.833151, 2.620887, 9.698422], [2.469458, 0.499858, 8.650776], [2.490904, 3.659306, 7.585136], [0.874438, 1.555919, 6.648428], [3.892125, 4.685441, 5.421208], [3.558277, 8.395303, 15.113275], [4.923364, 6.298846, 16.340495], [4.959498, 9.421438, 17.277204], [3.328344, 7.354907, 18.342843], [1.659451, 5.233877, 19.390489], [4.948358, 8.338828, 1.054], [3.317204, 6.272296, 2.11964], [3.353338, 9.394889, 3.056348], [4.718425, 7.298431, 4.283569], [2.731977, 5.782313, 13.975636], [5.749664, 8.911836, 12.748415], [4.133198, 6.808448, 11.811707], [4.154644, 9.967897, 10.746067], [2.485751, 7.846867, 9.698422], [4.122058, 5.725838, 8.650776], [4.143504, 8.885286, 7.585136], [2.527038, 6.781899, 6.648428], [5.544725, 9.911421, 5.421208], [5.210877, 3.169323, 15.113275], [6.575964, 1.072866, 16.340495], [6.612098, 4.195458, 17.277204], [4.980944, 2.128927, 18.342843], [3.312051, 0.007897, 19.390489], [6.600958, 3.112848, 1.054], [4.969804, 1.046316, 2.11964], [5.005938, 4.168909, 3.056348], [6.371025, 2.072451, 4.283569], [4.384577, 0.556333, 13.975636], [7.402264, 3.685856, 12.748415], [5.785798, 1.582468, 11.811707], [5.807244, 4.741917, 10.746067], [4.138351, 2.620887, 9.698422], [5.774658, 0.499858, 8.650776], [5.796104, 3.659306, 7.585136], [4.179638, 1.555919, 6.648428], [7.197325, 4.685441, 5.421208], [6.863477, 8.395303, 15.113275], [8.228564, 6.298846, 16.340495], [8.264698, 9.421438, 17.277204], [6.633544, 7.354907, 18.342843], [4.964651, 5.233877, 19.390489], [8.253558, 8.338828, 1.054], [6.622404, 6.272296, 2.11964], [6.658538, 9.394889, 3.056348], [8.023625, 7.298431, 4.283569], [6.037177, 5.782313, 13.975636], [9.054864, 8.911836, 12.748415], [7.438398, 6.808448, 11.811707], [7.459844, 9.967897, 10.746067], [5.790951, 7.846867, 9.698422], [7.427258, 5.725838, 8.650776], [7.448704, 8.885286, 7.585136], [5.832238, 6.781899, 6.648428], [8.849925, 9.911421, 5.421208], [8.516077, 3.169323, 15.113275], [9.881164, 1.072866, 16.340495], [9.917298, 4.195458, 17.277204], [8.286144, 2.128927, 18.342843], [6.617251, 0.007897, 19.390489], [9.906158, 3.112848, 1.054], [8.275004, 1.046316, 2.11964], [8.311138, 4.168909, 3.056348], [9.676225, 2.072451, 4.283569], [7.689777, 0.556333, 13.975636], [0.791864, 3.685856, 12.748415], [9.090998, 1.582468, 11.811707], [9.112444, 4.741917, 10.746067], [7.443551, 2.620887, 9.698422], [9.079858, 0.499858, 8.650776], [9.101304, 3.659306, 7.585136], [7.484838, 1.555919, 6.648428], [0.586925, 4.685441, 5.421208], [0.253077, 8.395303, 15.113275], [1.618164, 6.298846, 16.340495], [1.654298, 9.421438, 17.277204], [0.023144, 7.354907, 18.342843], [8.269851, 5.233877, 19.390489], [1.643158, 8.338828, 1.054], [9.927604, 6.272296, 2.11964], [0.048138, 9.394889, 3.056348], [1.413225, 7.298431, 4.283569], [9.342377, 5.782313, 13.975636], [2.444464, 8.911836, 12.748415], [0.827998, 6.808448, 11.811707], [0.849444, 9.967897, 10.746067], [9.096151, 7.846867, 9.698422], [0.816858, 5.725838, 8.650776], [0.838304, 8.885286, 7.585136], [9.137438, 6.781899, 6.648428], [2.239525, 9.911421, 5.421208]]}, "relaxed_by_dft_angstrom": {"symbols": ["Ta", "Ta", "Ta", "Ta", "Ta", "Ta", "Ta", "Ta", "Ta", "Ta", "Ta", "Ta", "Ta", "Ta", "Ta", "Ta", "Ta", "Ta", "Ta", "Ta", "Ta", "Ta", "Ta", "Ta", "Ta", "Ta", "Ta", "Ta", "Ta", "Ta", "Ta", "Ta", "Ta", "Ta", "Ta", "Ta", "Ta", "Ta", "Ta", "Ta", "Ta", "Ta", "Ta", "Ta", "Ta", "Ta", "Ta", "Ta", "Ta", "Ta", "Ta", "Ta", "Ta", "Ta", "Ta", "Ta", "Ta", "Ta", "Ta", "Ta", "Ta", "Ta", "Ta", "Ta", "Ta", "Ta", "Ta", "Ta", "Ta", "Ta", "Ta", "Ta", "Ta", "Ta", "Ta", "Ta", "Ta", "Ta", "Ta", "Ta", "Ta", "Ta", "Ta", "Ta", "Ta", "Ta", "Ta", "Ta", "Ta", "Ta", "Ta", "Ta", "Ta", "Ta", "Ta", "Ta", "Ta", "Ta", "Ta", "Ta", "Ta", "Ta", "Ta", "Ta", "Ta", "Ta", "Ta", "Ta"], "cell": [[9.9156, 0.0, 0.0], [0.0, 10.45196, 0.0], [0.0, 0.0, 19.384134]], "positions": [[1.894236, 3.07881, 15.076923], [3.283706, 1.064273, 16.367725], [3.313852, 4.16955, 17.258926], [1.668382, 2.124021, 18.364263], [9.922451, 0.007897, 19.390489], [3.30312, 3.117753, 1.03258], [1.65765, 1.072225, 2.137918], [1.687796, 4.177501, 3.029118], [3.077266, 2.162964, 4.31992], [1.067936, 0.46582, 14.011987], [4.110006, 3.677263, 12.721185], [2.487552, 1.55656, 11.829985], [2.494682, 4.737011, 10.724647], [0.833151, 2.620887, 9.698422], [2.47682, 0.504763, 8.672196], [2.48395, 3.685215, 7.566859], [0.861496, 1.564511, 6.675658], [3.903566, 4.775954, 5.384856], [3.546836, 8.30479, 15.076923], [4.936306, 6.290253, 16.367725], [4.966452, 9.39553, 17.258926], [3.320982, 7.350001, 18.364263], [1.659451, 5.233877, 19.390489], [4.95572, 8.343733, 1.03258], [3.31025, 6.298205, 2.137918], [3.340396, 9.403481, 3.029118], [4.729866, 7.388944, 4.31992], [2.720536, 5.6918, 14.011987], [5.762606, 8.903243, 12.721185], [4.140152, 6.78254, 11.829985], [4.147282, 9.962991, 10.724647], [2.485751, 7.846867, 9.698422], [4.12942, 5.730743, 8.672196], [4.13655, 8.911195, 7.566859], [2.514096, 6.790491, 6.675658], [5.556166, 10.001934, 5.384856], [5.199436, 3.07881, 15.076923], [6.588906, 1.064273, 16.367725], [6.619052, 4.16955, 17.258926], [4.973582, 2.124021, 18.364263], [3.312051, 0.007897, 19.390489], [6.60832, 3.117753, 1.03258], [4.96285, 1.072225, 2.137918], [4.992996, 4.177501, 3.029118], [6.382466, 2.162964, 4.31992], [4.373136, 0.46582, 14.011987], [7.415206, 3.677263, 12.721185], [5.792752, 1.55656, 11.829985], [5.799882, 4.737011, 10.724647], [4.138351, 2.620887, 9.698422], [5.78202, 0.504763, 8.672196], [5.78915, 3.685215, 7.566859], [4.166696, 1.564511, 6.675658], [7.208766, 4.775954, 5.384856], [6.852036, 8.30479, 15.076923], [8.241506, 6.290253, 16.367725], [8.271652, 9.39553, 17.258926], [6.626182, 7.350001, 18.364263], [4.964651, 5.233877, 19.390489], [8.26092, 8.343733, 1.03258], [6.61545, 6.298205, 2.137918], [6.645596, 9.403481, 3.029118], [8.035066, 7.388944, 4.31992], [6.025736, 5.6918, 14.011987], [9.067806, 8.903243, 12.721185], [7.445352, 6.78254, 11.829985], [7.452482, 9.962991, 10.724647], [5.790951, 7.846867, 9.698422], [7.43462, 5.730743, 8.672196], [7.44175, 8.911195, 7.566859], [5.819296, 6.790491, 6.675658], [8.861366, 10.001934, 5.384856], [8.504636, 3.07881, 15.076923], [9.894106, 1.064273, 16.367725], [9.924252, 4.16955, 17.258926], [8.278782, 2.124021, 18.364263], [6.617251, 0.007897, 19.390489], [9.91352, 3.117753, 1.03258], [8.26805, 1.072225, 2.137918], [8.298196, 4.177501, 3.029118], [9.687666, 2.162964, 4.31992], [7.678336, 0.46582, 14.011987], [0.804806, 3.677263, 12.721185], [9.097952, 1.55656, 11.829985], [9.105082, 4.737011, 10.724647], [7.443551, 2.620887, 9.698422], [9.08722, 0.504763, 8.672196], [9.09435, 3.685215, 7.566859], [7.471896, 1.564511, 6.675658], [0.598366, 4.775954, 5.384856], [0.241636, 8.30479, 15.076923], [1.631106, 6.290253, 16.367725], [1.661252, 9.39553, 17.258926], [0.015782, 7.350001, 18.364263], [8.269851, 5.233877, 19.390489], [1.65052, 8.343733, 1.03258], [9.92065, 6.298205, 2.137918], [0.035196, 9.403481, 3.029118], [1.424666, 7.388944, 4.31992], [9.330936, 5.6918, 14.011987], [2.457406, 8.903243, 12.721185], [0.834952, 6.78254, 11.829985], [0.842082, 9.962991, 10.724647], [9.096151, 7.846867, 9.698422], [0.82422, 5.730743, 8.672196], [0.83135, 8.911195, 7.566859], [9.124496, 6.790491, 6.675658], [2.250966, 10.001934, 5.384856]]}}, {"cell": "Σ5(310) tilt boundary with one Co", "site": "interstitial, with like sites only 2.81 Å apart, 9 neighbours at 2.31–3.02 Å and the next at 3.30", "energy_from_the_grain_eV": -1.188, "dft_version": "0.2.0", "k_mesh": [3, 3, 2], "energy_eV": -1079098.823776976, "stress_GPa": [[2.2308, -0.3132, 0.6169], [-0.3132, 1.4246, -0.0857], [0.6169, -0.0857, -0.6809]], "total_site_moment_bohr_magnetons": 0.0, "start_made_by": "relaxation in the learned potential PET-OMat", "start_angstrom": {"symbols": ["Ta", "Ta", "Ta", "Ta", "Ta", "Ta", "Ta", "Ta", "Ta", "Ta", "Ta", "Ta", "Ta", "Ta", "Ta", "Ta", "Ta", "Ta", "Ta", "Ta", "Ta", "Ta", "Ta", "Ta", "Ta", "Ta", "Ta", "Ta", "Ta", "Ta", "Ta", "Ta", "Ta", "Ta", "Ta", "Ta", "Ta", "Ta", "Ta", "Ta", "Ta", "Ta", "Ta", "Ta", "Ta", "Ta", "Ta", "Ta", "Ta", "Ta", "Ta", "Ta", "Ta", "Ta", "Ta", "Ta", "Ta", "Ta", "Ta", "Ta", "Ta", "Ta", "Ta", "Ta", "Ta", "Ta", "Ta", "Ta", "Ta", "Ta", "Ta", "Ta", "Ta", "Ta", "Ta", "Ta", "Ta", "Ta", "Ta", "Ta", "Ta", "Ta", "Ta", "Ta", "Ta", "Ta", "Ta", "Ta", "Ta", "Ta", "Ta", "Ta", "Ta", "Ta", "Ta", "Ta", "Ta", "Ta", "Ta", "Ta", "Ta", "Ta", "Ta", "Ta", "Ta", "Ta", "Ta", "Ta", "Co"], "cell": [[9.9156, 0.0, 0.0], [0.0, 10.45196, 0.0], [0.0, 0.0, 19.384134]], "positions": [[1.95887, 3.049375, 15.065694], [3.335413, 1.07126, 16.387653], [3.370798, 4.179589, 17.255748], [1.734378, 2.144361, 18.340252], [9.998937, -0.013989, 19.317071], [3.408831, 3.143062, 1.03305], [1.75684, 1.060071, 2.032702], [1.769231, 4.229374, 2.999525], [2.963368, 2.157269, 4.384245], [1.061414, 0.462157, 14.014403], [4.074721, 3.685221, 12.732541], [2.428879, 1.576206, 11.856456], [2.423245, 4.753814, 10.756375], [0.740208, 2.640373, 9.731908], [2.365032, 0.4841, 8.752421], [2.370498, 3.725253, 7.624327], [0.747484, 1.574211, 6.722037], [3.770139, 4.921742, 5.385086], [3.571098, 8.296549, 15.075459], [4.978562, 6.298601, 16.383856], [5.017402, 9.393699, 17.255297], [3.37706, 7.357464, 18.370791], [1.738067, 5.241188, 19.367949], [5.02423, 8.359247, 1.047387], [3.399501, 6.313451, 2.145481], [3.375726, 9.455724, 3.029421], [4.667836, 7.530312, 4.382465], [2.715875, 5.688598, 14.019409], [5.722031, 8.915318, 12.745831], [4.094709, 6.799875, 11.840842], [4.095067, 9.9641, 10.758027], [2.423645, 7.858003, 9.714936], [4.060953, 5.770627, 8.694241], [4.099076, 8.941463, 7.55753], [2.426056, 6.850747, 6.730149], [5.417152, 10.290338, 5.297595], [5.213241, 3.097704, 15.076277], [6.618017, 1.079172, 16.370625], [6.660676, 4.174691, 17.272305], [5.037508, 2.137164, 18.374991], [3.396214, 0.013745, 19.383144], [6.714543, 3.129826, 1.043392], [5.034556, 1.112242, 2.219378], [5.0972, 4.140837, 3.078325], [7.094026, 2.002402, 3.995012], [4.329371, 0.491638, 14.012538], [7.37278, 3.691154, 12.737831], [5.748508, 1.568164, 11.85353], [5.740337, 4.755512, 10.729719], [4.051803, 2.641684, 9.748744], [5.72618, 0.521299, 8.727787], [5.678355, 3.751457, 7.641057], [3.92892, 1.530866, 6.882865], [7.144349, 4.771941, 5.377686], [6.886462, 8.292771, 15.066128], [8.273871, 6.290146, 16.382142], [8.308125, 9.395982, 17.236962], [6.67496, 7.355271, 18.375963], [5.037426, 5.243718, 19.419373], [8.313126, 8.34054, 1.025114], [6.661285, 6.310328, 2.17325], [6.703904, 9.401977, 3.068601], [8.126327, 7.401217, 4.298613], [5.993026, 5.714425, 14.007333], [9.025542, 8.904356, 12.737188], [7.390147, 6.803594, 11.828958], [7.395879, 9.968437, 10.74212], [5.732429, 7.874542, 9.695998], [7.373372, 5.774091, 8.687117], [7.360651, 8.955598, 7.526639], [5.781398, 6.785566, 6.673471], [8.831394, 10.076215, 5.377695], [8.499662, 3.092916, 15.079184], [9.927588, 1.078086, 16.34953], [9.983802, 4.17331, 17.233965], [8.338273, 2.140101, 18.334556], [6.652289, 0.002081, 19.355176], [10.018957, 3.152884, 0.976181], [8.443128, 0.996201, 1.947197], [8.454343, 4.244039, 3.040266], [10.009487, 2.087254, 4.153275], [7.659206, 0.480052, 14.01463], [0.757, 3.694151, 12.765238], [9.04967, 1.57384, 11.849072], [9.045345, 4.749693, 10.751784], [7.373694, 2.634058, 9.729517], [9.00253, 0.516135, 8.695595], [8.980758, 3.715726, 7.584335], [7.328942, 1.613052, 6.718385], [0.640311, 4.706919, 5.400815], [0.24835, 8.301976, 15.075276], [1.670384, 6.300234, 16.368101], [1.712024, 9.39439, 17.234138], [0.070598, 7.354361, 18.348855], [8.331284, 5.247065, 19.37298], [1.717268, 8.344262, 1.016529], [9.982768, 6.318237, 2.097558], [0.114208, 9.384711, 3.037749], [1.499942, 7.338669, 4.293078], [9.265022, 5.728376, 13.996902], [2.422857, 8.899554, 12.741217], [0.788633, 6.792338, 11.844936], [0.773665, 9.96236, 10.75471], [9.022984, 7.861348, 9.695046], [0.740684, 5.742109, 8.702242], [0.727674, 8.92959, 7.588815], [9.063847, 6.771152, 6.678836], [2.214005, 9.972249, 5.408309], [5.279105, 2.675813, 5.190459]]}, "relaxed_by_dft_angstrom": {"symbols": ["Ta", "Ta", "Ta", "Ta", "Ta", "Ta", "Ta", "Ta", "Ta", "Ta", "Ta", "Ta", "Ta", "Ta", "Ta", "Ta", "Ta", "Ta", "Ta", "Ta", "Ta", "Ta", "Ta", "Ta", "Ta", "Ta", "Ta", "Ta", "Ta", "Ta", "Ta", "Ta", "Ta", "Ta", "Ta", "Ta", "Ta", "Ta", "Ta", "Ta", "Ta", "Ta", "Ta", "Ta", "Ta", "Ta", "Ta", "Ta", "Ta", "Ta", "Ta", "Ta", "Ta", "Ta", "Ta", "Ta", "Ta", "Ta", "Ta", "Ta", "Ta", "Ta", "Ta", "Ta", "Ta", "Ta", "Ta", "Ta", "Ta", "Ta", "Ta", "Ta", "Ta", "Ta", "Ta", "Ta", "Ta", "Ta", "Ta", "Ta", "Ta", "Ta", "Ta", "Ta", "Ta", "Ta", "Ta", "Ta", "Ta", "Ta", "Ta", "Ta", "Ta", "Ta", "Ta", "Ta", "Ta", "Ta", "Ta", "Ta", "Ta", "Ta", "Ta", "Ta", "Ta", "Ta", "Ta", "Ta", "Co"], "cell": [[9.9156, 0.0, 0.0], [0.0, 10.45196, 0.0], [0.0, 0.0, 19.384134]], "positions": [[2.032697, 3.024031, 15.056095], [3.41699, 1.085405, 16.412374], [3.470161, 4.20351, 17.249853], [1.802854, 2.1929, 18.338936], [10.084965, 0.040115, 19.336794], [3.47214, 3.180677, 1.046178], [1.834029, 1.054905, 2.065166], [1.82964, 4.29322, 3.012539], [2.933541, 2.192091, 4.381467], [1.126156, 0.404932, 14.014952], [3.991697, 3.673884, 12.797583], [2.342285, 1.566286, 11.830242], [2.350706, 4.710089, 10.782084], [0.665035, 2.58855, 9.723391], [2.295564, 0.44299, 8.709221], [2.317289, 3.672115, 7.634835], [0.672679, 1.580468, 6.721098], [3.767268, 4.886747, 5.450542], [3.516897, 8.35418, 15.09465], [5.034699, 6.369299, 16.373705], [5.102923, 9.430454, 17.244745], [3.474414, 7.4246, 18.378519], [1.81518, 5.285043, 19.377436], [5.09526, 8.406852, 1.060798], [3.495185, 6.32965, 2.113158], [3.512811, 9.467094, 3.130698], [4.999417, 7.343944, 4.228662], [2.457627, 5.740459, 13.947552], [5.623444, 8.869595, 12.775576], [4.036934, 6.74308, 11.848359], [4.023599, 9.923234, 10.74669], [2.343082, 7.818209, 9.701814], [3.974068, 5.708557, 8.707479], [3.986006, 8.907865, 7.520635], [2.300201, 6.799211, 6.764835], [5.522942, 10.122356, 5.332728], [5.30711, 3.027798, 15.076794], [6.73471, 1.10713, 16.430586], [6.710794, 4.240673, 17.284245], [5.111349, 2.191414, 18.388865], [3.472553, 0.067672, 19.398588], [6.776841, 3.17938, 1.073041], [5.079536, 1.153012, 2.226327], [5.142005, 4.180476, 3.10784], [7.155892, 2.005927, 3.987339], [4.187259, 0.527835, 13.943077], [7.306866, 3.619386, 12.717746], [5.63512, 1.556707, 11.814691], [5.653076, 4.707141, 10.730709], [3.976885, 2.594816, 9.728046], [5.64007, 0.461984, 8.69697], [5.606486, 3.697604, 7.639434], [3.896099, 1.475749, 6.816936], [7.030971, 4.816984, 5.359226], [6.948585, 8.271327, 15.05128], [8.362327, 6.314371, 16.396193], [8.414361, 9.424064, 17.216819], [6.753106, 7.412311, 18.356836], [5.117596, 5.281454, 19.41857], [8.412272, 8.389564, 1.024453], [6.771087, 6.314602, 2.129961], [6.784535, 9.487531, 3.027365], [8.118179, 7.431803, 4.267239], [6.025769, 5.662306, 14.001093], [8.953013, 8.904794, 12.80945], [7.304942, 6.799056, 11.815103], [7.326677, 9.933726, 10.765868], [5.650123, 7.829502, 9.69785], [7.301586, 5.715097, 8.686204], [7.309516, 8.892574, 7.550338], [5.673222, 6.775784, 6.737864], [8.77784, 10.099503, 5.399299], [8.442177, 3.156596, 15.098369], [9.972623, 1.148199, 16.334851], [10.06374, 4.209239, 17.220329], [8.42863, 2.206237, 18.341761], [6.74201, 0.053414, 19.365026], [10.08449, 3.193859, 1.006827], [8.532386, 1.034735, 1.957323], [8.544434, 4.323192, 3.092049], [10.05057, 2.099624, 4.130418], [7.402305, 0.530388, 13.938987], [0.659926, 3.642977, 12.809965], [8.994273, 1.522175, 11.858793], [8.974038, 4.704694, 10.754942], [7.302536, 2.583276, 9.718957], [8.924933, 0.465045, 8.678949], [8.895491, 3.680752, 7.560014], [7.254339, 1.578542, 6.713581], [0.649111, 4.725142, 5.413264], [0.367085, 8.224481, 15.074276], [1.793635, 6.329527, 16.439372], [1.757125, 9.460643, 17.259849], [0.151689, 7.413971, 18.366571], [8.42052, 5.302128, 19.383451], [1.810722, 8.402652, 1.070775], [10.063507, 6.379396, 2.118097], [0.185883, 9.407117, 3.09435], [1.740496, 7.341586, 4.225222], [9.11634, 5.764136, 13.921524], [2.366319, 8.832664, 12.7168], [0.675345, 6.789488, 11.813896], [0.68398, 9.922278, 10.74992], [8.945921, 7.826634, 9.696414], [0.655713, 5.689162, 8.697161], [0.63604, 8.888054, 7.569866], [8.980629, 6.713375, 6.680281], [2.058216, 10.034489, 5.371692], [5.272606, 2.670791, 5.152912]]}}, {"cell": "Σ5(310) tilt boundary with one Co", "site": "in place of one Ta, 0.3 Å from site 2, 10 neighbours at 2.51–3.16 Å and the next at 3.46, +1.0 µB", "energy_from_the_grain_eV": -0.596, "dft_version": "0.2.0", "k_mesh": [3, 3, 2], "energy_eV": -1069153.875034576, "stress_GPa": [[4.4849, -0.3701, 0.4191], [-0.3701, 2.707, 0.1748], [0.4191, 0.1748, 0.9279]], "total_site_moment_bohr_magnetons": 0.97, "start_made_by": "relaxation in the learned potential PET-OMat", "start_angstrom": {"symbols": ["Ta", "Ta", "Ta", "Ta", "Ta", "Ta", "Ta", "Ta", "Ta", "Ta", "Ta", "Ta", "Ta", "Ta", "Ta", "Ta", "Co", "Ta", "Ta", "Ta", "Ta", "Ta", "Ta", "Ta", "Ta", "Ta", "Ta", "Ta", "Ta", "Ta", "Ta", "Ta", "Ta", "Ta", "Ta", "Ta", "Ta", "Ta", "Ta", "Ta", "Ta", "Ta", "Ta", "Ta", "Ta", "Ta", "Ta", "Ta", "Ta", "Ta", "Ta", "Ta", "Ta", "Ta", "Ta", "Ta", "Ta", "Ta", "Ta", "Ta", "Ta", "Ta", "Ta", "Ta", "Ta", "Ta", "Ta", "Ta", "Ta", "Ta", "Ta", "Ta", "Ta", "Ta", "Ta", "Ta", "Ta", "Ta", "Ta", "Ta", "Ta", "Ta", "Ta", "Ta", "Ta", "Ta", "Ta", "Ta", "Ta", "Ta", "Ta", "Ta", "Ta", "Ta", "Ta", "Ta", "Ta", "Ta", "Ta", "Ta", "Ta", "Ta", "Ta", "Ta", "Ta", "Ta", "Ta", "Ta"], "cell": [[9.9156, 0.0, 0.0], [0.0, 10.45196, 0.0], [0.0, 0.0, 19.384134]], "positions": [[1.896139, 3.08894, 15.079182], [3.300786, 1.06628, 16.375098], [3.336868, 4.163858, 17.279351], [1.70063, 2.12303, 18.390052], [9.957735, 0.011683, 19.41492], [3.344287, 3.118113, 1.055964], [1.71052, 1.076832, 2.195188], [1.752755, 4.166351, 3.119432], [3.340107, 2.141724, 4.202796], [1.052219, 0.470322, 14.009542], [4.082036, 3.669865, 12.715336], [2.465199, 1.541289, 11.809342], [2.455806, 4.718783, 10.695888], [0.789203, 2.629668, 9.715251], [2.418778, 0.511625, 8.65347], [2.312946, 3.584454, 7.445746], [0.699855, 1.547356, 6.877248], [3.977826, 4.723374, 5.404812], [3.552751, 8.305356, 15.078763], [4.95524, 6.287259, 16.380328], [4.986336, 9.39164, 17.268927], [3.349418, 7.35091, 18.388097], [1.694178, 5.242247, 19.424009], [4.97359, 8.338535, 1.063813], [3.320402, 6.31447, 2.184705], [3.378823, 9.400776, 3.153371], [4.892521, 7.334419, 4.269157], [2.700341, 5.704905, 14.005572], [5.735436, 8.891472, 12.719814], [4.104441, 6.772859, 11.802091], [4.113934, 9.951002, 10.707054], [2.451847, 7.851181, 9.666336], [4.059231, 5.698216, 8.639831], [4.05155, 8.929509, 7.51142], [2.490571, 6.73455, 6.640822], [5.575615, 10.035548, 5.379847], [5.205421, 3.077444, 15.075351], [6.609464, 1.06365, 16.373948], [6.648817, 4.161937, 17.263179], [5.005601, 2.118637, 18.368191], [3.341156, 0.00262, 19.398609], [6.671209, 3.10835, 1.040944], [5.031897, 1.035213, 2.120115], [5.053523, 4.196046, 3.019113], [6.460027, 2.165904, 4.30084], [4.362444, 0.468249, 14.008512], [7.389092, 3.667361, 12.726665], [5.76169, 1.547617, 11.822237], [5.757019, 4.724301, 10.719489], [4.072962, 2.609234, 9.667906], [5.74262, 0.491318, 8.66864], [5.749586, 3.665913, 7.562973], [4.118713, 1.556012, 6.681681], [7.180581, 4.815412, 5.385221], [6.855023, 8.299431, 15.077716], [8.265232, 6.290871, 16.374517], [8.295507, 9.389491, 17.26681], [6.655352, 7.346731, 18.370089], [4.999331, 5.232641, 19.396696], [8.295539, 8.338132, 1.036379], [6.67897, 6.280875, 2.123912], [6.689213, 9.395208, 3.03755], [8.117057, 7.372573, 4.294104], [6.001588, 5.695784, 14.003492], [9.045844, 8.890522, 12.720602], [7.41625, 6.775533, 11.820476], [7.420626, 9.956237, 10.720121], [5.740736, 7.84176, 9.683989], [7.384062, 5.713055, 8.684028], [7.392966, 8.931462, 7.577506], [5.77274, 6.797937, 6.705822], [8.855558, 10.018461, 5.386113], [8.528267, 3.066985, 15.075288], [9.919072, 1.063546, 16.388155], [9.949713, 4.167974, 17.274221], [8.314011, 2.122822, 18.383516], [6.653433, 0.000909, 19.398602], [9.977101, 3.122905, 1.079018], [8.325286, 1.097952, 2.191639], [8.364187, 4.124006, 3.077222], [9.917278, 2.173815, 4.503637], [7.66935, 0.460454, 14.008402], [0.784652, 3.665619, 12.713343], [9.065785, 1.547389, 11.819192], [9.062596, 4.72484, 10.712279], [7.406381, 2.614245, 9.6909], [9.084443, 0.519976, 8.639635], [9.063168, 3.673455, 7.541868], [7.447032, 1.566686, 6.691585], [0.442335, 4.985165, 5.31551], [0.261028, 8.299207, 15.074094], [1.654358, 6.291249, 16.387019], [1.68515, 9.39166, 17.277556], [0.046448, 7.350243, 18.387332], [8.315497, 5.225647, 19.400355], [1.705933, 8.359563, 1.075792], [9.975394, 6.283763, 2.181707], [0.045815, 9.468929, 3.039469], [1.356088, 7.587863, 4.382084], [9.335411, 5.684929, 14.013928], [2.436018, 8.892367, 12.718486], [0.805792, 6.774438, 11.808866], [0.809889, 9.957303, 10.708772], [9.059124, 7.854498, 9.693369], [0.792599, 5.695903, 8.646424], [0.824353, 8.902049, 7.544724], [9.057022, 6.833787, 6.729802], [2.015708, 10.368691, 5.425835]]}, "relaxed_by_dft_angstrom": {"symbols": ["Ta", "Ta", "Ta", "Ta", "Ta", "Ta", "Ta", "Ta", "Ta", "Ta", "Ta", "Ta", "Ta", "Ta", "Ta", "Ta", "Co", "Ta", "Ta", "Ta", "Ta", "Ta", "Ta", "Ta", "Ta", "Ta", "Ta", "Ta", "Ta", "Ta", "Ta", "Ta", "Ta", "Ta", "Ta", "Ta", "Ta", "Ta", "Ta", "Ta", "Ta", "Ta", "Ta", "Ta", "Ta", "Ta", "Ta", "Ta", "Ta", "Ta", "Ta", "Ta", "Ta", "Ta", "Ta", "Ta", "Ta", "Ta", "Ta", "Ta", "Ta", "Ta", "Ta", "Ta", "Ta", "Ta", "Ta", "Ta", "Ta", "Ta", "Ta", "Ta", "Ta", "Ta", "Ta", "Ta", "Ta", "Ta", "Ta", "Ta", "Ta", "Ta", "Ta", "Ta", "Ta", "Ta", "Ta", "Ta", "Ta", "Ta", "Ta", "Ta", "Ta", "Ta", "Ta", "Ta", "Ta", "Ta", "Ta", "Ta", "Ta", "Ta", "Ta", "Ta", "Ta", "Ta", "Ta", "Ta"], "cell": [[9.9156, 0.0, 0.0], [0.0, 10.45196, 0.0], [0.0, 0.0, 19.384134]], "positions": [[1.851291, 3.135115, 15.114471], [3.328481, 1.115496, 16.368516], [3.350487, 4.215187, 17.294624], [1.75003, 2.178205, 18.399949], [10.009064, 0.064502, 19.423025], [3.370655, 3.167712, 1.08826], [1.770325, 1.123344, 2.193301], [1.827844, 4.232461, 3.198508], [3.432227, 2.105757, 4.162586], [0.886429, 0.531669, 13.956702], [4.034116, 3.624837, 12.696398], [2.427465, 1.494543, 11.801664], [2.414574, 4.657693, 10.675273], [0.744366, 2.578299, 9.695421], [2.367824, 0.450397, 8.643525], [2.239156, 3.510192, 7.334119], [0.625083, 1.438843, 6.878186], [4.031597, 4.66663, 5.407784], [3.67345, 8.253346, 15.077094], [5.021081, 6.296154, 16.424117], [5.011357, 9.450127, 17.285226], [3.382251, 7.399918, 18.398979], [1.738745, 5.298615, 19.438781], [5.004971, 8.387493, 1.089888], [3.347355, 6.371115, 2.215673], [3.432188, 9.44737, 3.197427], [5.007286, 7.322732, 4.252155], [2.723945, 5.692673, 13.996938], [5.712747, 8.838134, 12.705661], [4.033718, 6.756166, 11.769135], [4.056693, 9.895231, 10.718222], [2.413422, 7.790908, 9.657937], [4.000845, 5.631739, 8.609438], [4.009302, 8.881574, 7.501504], [2.487323, 6.694699, 6.582273], [5.558428, 10.022265, 5.377075], [5.165847, 3.105159, 15.07753], [6.629309, 1.104361, 16.367509], [6.707979, 4.186655, 17.243143], [5.038196, 2.174743, 18.359641], [3.387954, 0.050504, 19.411118], [6.712913, 3.159419, 1.040345], [5.084905, 1.069303, 2.110947], [5.101215, 4.245824, 3.018661], [6.528306, 2.181724, 4.287698], [4.407165, 0.419948, 14.016415], [7.33191, 3.651133, 12.774702], [5.72429, 1.513809, 11.813183], [5.7217, 4.675084, 10.719207], [4.028757, 2.552088, 9.650966], [5.68721, 0.438059, 8.660994], [5.731899, 3.607877, 7.568899], [4.076136, 1.520295, 6.676139], [7.178821, 4.810146, 5.397324], [6.807031, 8.349399, 15.109288], [8.29391, 6.342134, 16.371902], [8.315893, 9.44039, 17.275618], [6.70231, 7.402263, 18.373204], [5.037494, 5.276898, 19.403641], [8.337443, 8.394952, 1.043081], [6.728224, 6.318248, 2.096008], [6.758126, 9.451294, 3.053211], [8.176725, 7.379829, 4.249855], [5.84502, 5.744862, 13.953574], [9.004863, 8.847774, 12.703968], [7.387696, 6.717221, 11.820595], [7.374063, 9.905735, 10.711167], [5.694663, 7.784624, 9.680521], [7.348925, 5.657583, 8.680845], [7.342704, 8.889049, 7.57911], [5.714293, 6.754395, 6.730751], [8.884602, 10.005914, 5.421197], [8.621331, 3.027282, 15.076022], [9.982353, 1.080667, 16.427877], [9.982198, 4.231863, 17.284446], [8.352104, 2.178986, 18.384761], [6.689566, 0.055129, 19.400211], [10.026568, 3.179793, 1.105526], [8.362502, 1.160858, 2.183515], [8.405371, 4.199572, 3.085768], [9.914649, 2.199598, 4.516962], [7.668432, 0.461648, 13.987921], [0.759431, 3.615412, 12.711135], [8.997785, 1.537731, 11.787285], [9.02608, 4.672049, 10.707778], [7.369053, 2.563978, 9.683491], [9.03542, 0.451063, 8.647307], [9.044474, 3.609476, 7.504087], [7.389452, 1.508572, 6.708349], [0.348794, 5.027575, 5.300951], [0.210546, 8.337318, 15.081761], [1.678973, 6.340233, 16.375597], [1.749409, 9.418923, 17.260298], [0.091382, 7.407977, 18.378835], [8.365294, 5.271059, 19.396707], [1.751284, 8.418159, 1.085876], [10.026467, 6.327942, 2.162891], [0.086091, 9.551344, 3.039683], [1.266988, 7.623814, 4.393111], [9.378715, 5.647542, 14.02644], [2.367881, 8.865813, 12.787031], [0.785231, 6.730591, 11.80351], [0.788087, 9.903889, 10.727864], [9.022535, 7.784877, 9.707257], [0.771875, 5.626027, 8.606597], [0.802619, 8.828625, 7.566391], [8.991074, 6.83651, 6.745912], [1.994423, 10.319427, 5.474795]]}}, {"cell": "clean Σ5(210) tilt boundary", "k_mesh": [3, 5, 2], "energy_eV": -835308.8032134116, "stress_GPa": [[0.7953, 0.0157, -0.1755], [0.0157, 1.0416, 0.3076], [-0.1755, 0.3076, 0.9779]], "total_site_moment_bohr_magnetons": 0.0, "start_made_by": "relaxation in the learned potential PET-OMat", "start_angstrom": {"symbols": ["Ta", "Ta", "Ta", "Ta", "Ta", "Ta", "Ta", "Ta", "Ta", "Ta", "Ta", "Ta", "Ta", "Ta", "Ta", "Ta", "Ta", "Ta", "Ta", "Ta", "Ta", "Ta", "Ta", "Ta", "Ta", "Ta", "Ta", "Ta", "Ta", "Ta", "Ta", "Ta", "Ta", "Ta", "Ta", "Ta", "Ta", "Ta", "Ta", "Ta", "Ta", "Ta", "Ta", "Ta", "Ta", "Ta", "Ta", "Ta", "Ta", "Ta", "Ta", "Ta", "Ta", "Ta", "Ta", "Ta", "Ta", "Ta", "Ta", "Ta", "Ta", "Ta", "Ta", "Ta", "Ta", "Ta", "Ta", "Ta", "Ta", "Ta", "Ta", "Ta", "Ta", "Ta", "Ta", "Ta", "Ta", "Ta", "Ta", "Ta", "Ta", "Ta", "Ta", "Ta"], "cell": [[9.9156, 0.0, 0.0], [0.0, 7.390652, -0.0], [-0.110173, -1.354953, 21.16825]], "positions": [[2.331821, 5.720113, 16.46456], [0.707757, 3.437848, 17.27122], [2.367544, 1.198331, 17.72173], [0.707716, -0.966713, 18.577754], [2.358245, 4.180233, 19.387665], [0.709623, 1.94522, 20.054784], [2.362654, -0.242961, 20.779695], [0.817582, 6.259807, 0.418793], [2.470614, 4.071626, 1.143704], [0.821991, 1.836613, 1.810823], [2.47252, 6.983559, 2.620734], [0.812692, 4.818515, 3.476759], [2.47248, 2.578999, 3.927269], [0.848415, 0.296733, 4.733928], [2.388651, 2.924441, 15.149951], [0.732901, 0.554519, 15.19056], [2.448808, 5.698879, 13.828199], [0.764346, 3.420771, 13.027837], [2.407358, 1.151519, 12.613244], [0.765947, 6.351472, 11.695096], [2.420421, 4.150055, 10.894097], [0.759815, 1.866792, 10.304392], [2.41429, -0.334626, 9.503392], [0.772878, 4.865328, 8.585244], [2.41589, 2.596075, 8.170651], [0.731429, 0.317967, 7.370289], [2.447335, 5.462327, 6.007928], [0.791585, 3.092405, 6.048538], [5.637021, 5.720113, 16.46456], [4.012957, 3.437848, 17.27122], [5.672744, 1.198331, 17.72173], [4.012916, -0.966713, 18.577754], [5.663445, 4.180233, 19.387665], [4.014823, 1.94522, 20.054784], [5.667854, -0.242961, 20.779695], [4.122782, 6.259807, 0.418793], [5.775814, 4.071626, 1.143704], [4.127191, 1.836613, 1.810823], [5.77772, 6.983559, 2.620734], [4.117892, 4.818515, 3.476759], [5.77768, 2.578999, 3.927269], [4.153615, 0.296733, 4.733928], [5.693851, 2.924441, 15.149951], [4.038101, 0.554519, 15.19056], [5.754008, 5.698879, 13.828199], [4.069546, 3.420771, 13.027837], [5.712558, 1.151519, 12.613244], [4.071147, 6.351472, 11.695096], [5.725621, 4.150055, 10.894097], [4.065015, 1.866792, 10.304392], [5.71949, -0.334626, 9.503392], [4.078078, 4.865328, 8.585244], [5.72109, 2.596075, 8.170651], [4.036629, 0.317967, 7.370289], [5.752535, 5.462327, 6.007928], [4.096785, 3.092405, 6.048538], [8.942221, 5.720113, 16.46456], [7.318157, 3.437848, 17.27122], [8.977944, 1.198331, 17.72173], [7.318116, -0.966713, 18.577754], [8.968645, 4.180233, 19.387665], [7.320023, 1.94522, 20.054784], [8.973054, -0.242961, 20.779695], [7.427982, 6.259807, 0.418793], [9.081014, 4.071626, 1.143704], [7.432391, 1.836613, 1.810823], [9.08292, 6.983559, 2.620734], [7.423092, 4.818515, 3.476759], [9.08288, 2.578999, 3.927269], [7.458815, 0.296733, 4.733928], [8.999051, 2.924441, 15.149951], [7.343301, 0.554519, 15.19056], [9.059208, 5.698879, 13.828199], [7.374746, 3.420771, 13.027837], [9.017758, 1.151519, 12.613244], [7.376347, 6.351472, 11.695096], [9.030821, 4.150055, 10.894097], [7.370215, 1.866792, 10.304392], [9.02469, -0.334626, 9.503392], [7.383278, 4.865328, 8.585244], [9.02629, 2.596075, 8.170651], [7.341829, 0.317967, 7.370289], [9.057735, 5.462327, 6.007928], [7.401985, 3.092405, 6.048538]]}, "relaxed_by_dft_angstrom": {"symbols": ["Ta", "Ta", "Ta", "Ta", "Ta", "Ta", "Ta", "Ta", "Ta", "Ta", "Ta", "Ta", "Ta", "Ta", "Ta", "Ta", "Ta", "Ta", "Ta", "Ta", "Ta", "Ta", "Ta", "Ta", "Ta", "Ta", "Ta", "Ta", "Ta", "Ta", "Ta", "Ta", "Ta", "Ta", "Ta", "Ta", "Ta", "Ta", "Ta", "Ta", "Ta", "Ta", "Ta", "Ta", "Ta", "Ta", "Ta", "Ta", "Ta", "Ta", "Ta", "Ta", "Ta", "Ta", "Ta", "Ta", "Ta", "Ta", "Ta", "Ta", "Ta", "Ta", "Ta", "Ta", "Ta", "Ta", "Ta", "Ta", "Ta", "Ta", "Ta", "Ta", "Ta", "Ta", "Ta", "Ta", "Ta", "Ta", "Ta", "Ta", "Ta", "Ta", "Ta", "Ta"], "cell": [[9.9156, 0.0, 0.0], [0.0, 7.390652, 0.0], [-0.110173, -1.354953, 21.16825]], "positions": [[2.364726, 5.75536, 16.463257], [0.719216, 3.47511, 17.212908], [2.372584, 1.212873, 17.732911], [0.716067, -0.950375, 18.573926], [2.365039, 4.183487, 19.363281], [0.711628, 1.952813, 20.061091], [2.363083, -0.239271, 20.784407], [0.817154, 6.256117, 0.414081], [2.468608, 4.064034, 1.137398], [0.815198, 1.833359, 1.835207], [2.464169, 6.967221, 2.624562], [0.807653, 4.803973, 3.465577], [2.461021, 2.541736, 3.985581], [0.815511, 0.261486, 4.735232], [2.391079, 2.833322, 15.153283], [0.73687, 0.506057, 15.173899], [2.424393, 5.732761, 13.83112], [0.758031, 3.450797, 13.090516], [2.407962, 1.176406, 12.5863], [0.762352, 6.370511, 11.702015], [2.417459, 4.134384, 10.928939], [0.762777, 1.882463, 10.269549], [2.417885, -0.353665, 9.496474], [0.772275, 4.84044, 8.612188], [2.422205, 2.56605, 8.107973], [0.755844, 0.284086, 7.367368], [2.443366, 5.51079, 6.024589], [0.789157, 3.183525, 6.045205], [5.669926, 5.75536, 16.463257], [4.024416, 3.47511, 17.212908], [5.677784, 1.212873, 17.732911], [4.021267, -0.950375, 18.573926], [5.670239, 4.183487, 19.363281], [4.016828, 1.952813, 20.061091], [5.668283, -0.239271, 20.784407], [4.122354, 6.256117, 0.414081], [5.773808, 4.064034, 1.137398], [4.120398, 1.833359, 1.835207], [5.769369, 6.967221, 2.624562], [4.112853, 4.803973, 3.465577], [5.766221, 2.541736, 3.985581], [4.120711, 0.261486, 4.735232], [5.696279, 2.833322, 15.153283], [4.04207, 0.506057, 15.173899], [5.729593, 5.732761, 13.83112], [4.063231, 3.450797, 13.090516], [5.713162, 1.176406, 12.5863], [4.067552, 6.370511, 11.702015], [5.722659, 4.134384, 10.928939], [4.067977, 1.882463, 10.269549], [5.723085, -0.353665, 9.496474], [4.077475, 4.84044, 8.612188], [5.727405, 2.56605, 8.107973], [4.061044, 0.284086, 7.367368], [5.748566, 5.51079, 6.024589], [4.094357, 3.183525, 6.045205], [8.975126, 5.75536, 16.463257], [7.329616, 3.47511, 17.212908], [8.982984, 1.212873, 17.732911], [7.326467, -0.950375, 18.573926], [8.975439, 4.183487, 19.363281], [7.322028, 1.952813, 20.061091], [8.973483, -0.239271, 20.784407], [7.427554, 6.256117, 0.414081], [9.079008, 4.064034, 1.137398], [7.425598, 1.833359, 1.835207], [9.074569, 6.967221, 2.624562], [7.418053, 4.803973, 3.465577], [9.071421, 2.541736, 3.985581], [7.425911, 0.261486, 4.735232], [9.001479, 2.833322, 15.153283], [7.34727, 0.506057, 15.173899], [9.034793, 5.732761, 13.83112], [7.368431, 3.450797, 13.090516], [9.018362, 1.176406, 12.5863], [7.372752, 6.370511, 11.702015], [9.027859, 4.134384, 10.928939], [7.373177, 1.882463, 10.269549], [9.028285, -0.353665, 9.496474], [7.382675, 4.84044, 8.612188], [9.032605, 2.56605, 8.107973], [7.366244, 0.284086, 7.367368], [9.053766, 5.51079, 6.024589], [7.399557, 3.183525, 6.045205]]}}, {"cell": "Σ5(210) tilt boundary with one Co", "site": "interstitial, 9 neighbours at 2.39–2.82 Å and the next at 3.35", "energy_from_the_grain_eV": -1.162, "dft_version": "0.2.0", "k_mesh": [3, 5, 2], "energy_eV": -840441.3990604047, "stress_GPa": [[-0.6096, -0.003, -0.2016], [-0.003, 0.4212, 0.0589], [-0.2016, 0.0589, -0.5015]], "total_site_moment_bohr_magnetons": 0.0, "start_made_by": "relaxation in the learned potential PET-OMat", "start_angstrom": {"symbols": ["Ta", "Ta", "Ta", "Ta", "Ta", "Ta", "Ta", "Ta", "Ta", "Ta", "Ta", "Ta", "Ta", "Ta", "Ta", "Ta", "Ta", "Ta", "Ta", "Ta", "Ta", "Ta", "Ta", "Ta", "Ta", "Ta", "Ta", "Ta", "Ta", "Ta", "Ta", "Ta", "Ta", "Ta", "Ta", "Ta", "Ta", "Ta", "Ta", "Ta", "Ta", "Ta", "Ta", "Ta", "Ta", "Ta", "Ta", "Ta", "Ta", "Ta", "Ta", "Ta", "Ta", "Ta", "Ta", "Ta", "Ta", "Ta", "Ta", "Ta", "Ta", "Ta", "Ta", "Ta", "Ta", "Ta", "Ta", "Ta", "Ta", "Ta", "Ta", "Ta", "Ta", "Ta", "Ta", "Ta", "Ta", "Ta", "Ta", "Ta", "Ta", "Ta", "Ta", "Ta", "Co"], "cell": [[9.9156, 0.0, 0.0], [0.0, 7.390652, 0.0], [-0.110173, -1.354953, 21.16825]], "positions": [[2.343726, 5.757361, 16.476838], [0.709797, 3.461899, 17.212636], [2.369213, 1.1963, 17.724736], [0.703534, -0.972276, 18.571384], [2.354048, 4.147738, 19.350347], [0.701017, 1.916283, 20.045615], [2.351057, -0.277814, 20.775287], [0.811503, 6.201115, 0.375522], [2.455363, 4.005754, 1.124134], [0.806028, 1.783006, 1.808594], [2.463376, 6.896489, 2.580142], [0.788369, 4.755021, 3.44455], [2.426936, 2.465704, 3.991791], [0.782366, 0.169248, 4.622343], [2.386701, 2.844759, 15.165191], [0.736983, 0.527086, 15.162406], [2.419712, 5.772077, 13.8684], [0.769303, 3.523075, 13.101118], [2.412685, 1.250152, 12.618209], [0.751472, 6.454996, 11.723587], [2.435428, 4.235502, 10.96315], [0.787709, 1.963122, 10.306591], [2.468499, -0.254597, 9.670105], [0.807675, 4.962637, 8.62473], [2.462925, 2.708861, 8.166009], [1.233174, 0.289402, 7.365873], [2.462336, 5.420555, 5.896507], [0.778854, 3.193362, 6.06027], [5.6477, 5.756953, 16.475563], [4.018547, 3.461601, 17.208049], [5.671668, 1.196811, 17.72465], [4.009907, -0.97631, 18.579683], [5.656615, 4.147892, 19.350288], [4.004901, 1.913339, 20.046335], [5.652264, -0.277907, 20.775274], [4.107286, 6.20293, 0.387352], [5.757038, 4.00558, 1.12427], [4.100375, 1.781055, 1.829939], [5.731006, 6.895485, 2.57889], [4.099734, 4.720825, 3.435724], [5.755978, 2.464342, 3.992669], [4.071741, 0.173378, 4.782029], [5.714653, 2.844869, 15.165784], [4.050016, 0.516827, 15.133395], [5.772652, 5.773306, 13.868579], [4.081912, 3.521562, 13.132294], [5.745467, 1.250432, 12.618629], [4.087214, 6.460073, 11.818122], [5.745313, 4.235343, 10.962726], [4.09425, 2.008772, 10.355696], [5.723657, -0.254829, 9.668685], [4.095535, 4.96748, 8.611727], [5.740116, 2.708309, 8.165147], [4.117921, 0.33798, 7.505198], [5.729751, 5.418745, 5.89844], [4.095591, 3.058176, 6.062235], [8.954523, 5.758004, 16.46021], [7.325988, 3.465415, 17.212464], [8.977425, 1.197016, 17.72711], [7.315754, -0.972042, 18.570771], [8.963067, 4.150724, 19.350546], [7.308656, 1.916299, 20.045431], [8.959309, -0.277623, 20.762687], [7.403924, 6.200922, 0.375117], [9.06387, 4.014506, 1.120573], [7.394505, 1.782559, 1.809281], [9.054978, 6.923344, 2.518808], [7.411118, 4.753492, 3.445047], [9.050235, 2.470665, 3.932309], [7.360039, 0.168015, 4.620608], [9.006733, 2.862599, 15.157113], [7.361462, 0.526334, 15.162909], [9.05601, 5.782613, 13.837995], [7.394496, 3.524079, 13.099285], [9.036282, 1.252425, 12.598616], [7.42112, 6.454125, 11.724023], [9.048381, 4.221404, 10.911716], [7.399058, 1.962917, 10.30643], [9.052498, -0.247536, 9.349681], [7.379526, 4.962559, 8.624013], [9.058763, 2.61875, 8.182604], [7.002713, 0.288602, 7.362442], [9.05356, 5.599742, 6.192921], [7.414115, 3.191341, 6.060025], [9.055388, 1.011708, 6.299954]]}, "relaxed_by_dft_angstrom": {"symbols": ["Ta", "Ta", "Ta", "Ta", "Ta", "Ta", "Ta", "Ta", "Ta", "Ta", "Ta", "Ta", "Ta", "Ta", "Ta", "Ta", "Ta", "Ta", "Ta", "Ta", "Ta", "Ta", "Ta", "Ta", "Ta", "Ta", "Ta", "Ta", "Ta", "Ta", "Ta", "Ta", "Ta", "Ta", "Ta", "Ta", "Ta", "Ta", "Ta", "Ta", "Ta", "Ta", "Ta", "Ta", "Ta", "Ta", "Ta", "Ta", "Ta", "Ta", "Ta", "Ta", "Ta", "Ta", "Ta", "Ta", "Ta", "Ta", "Ta", "Ta", "Ta", "Ta", "Ta", "Ta", "Ta", "Ta", "Ta", "Ta", "Ta", "Ta", "Ta", "Ta", "Ta", "Ta", "Ta", "Ta", "Ta", "Ta", "Ta", "Ta", "Ta", "Ta", "Ta", "Ta", "Co"], "cell": [[9.9156, 0.0, 0.0], [0.0, 7.390652, 0.0], [-0.110173, -1.354953, 21.16825]], "positions": [[2.35546, 5.714139, 16.457597], [0.713713, 3.434051, 17.231874], [2.371677, 1.170582, 17.72521], [0.709959, -0.993883, 18.562825], [2.360985, 4.142401, 19.360511], [0.708202, 1.908958, 20.052104], [2.36442, -0.285585, 20.771662], [0.81683, 6.205105, 0.375003], [2.465951, 4.018044, 1.124611], [0.820129, 1.78511, 1.802805], [2.48368, 6.908914, 2.586765], [0.804243, 4.77635, 3.468281], [2.447144, 2.502354, 3.973281], [0.826632, 0.204124, 4.615514], [2.381043, 2.844399, 15.173862], [0.734716, 0.525235, 15.171893], [2.410989, 5.78643, 13.843327], [0.754712, 3.527742, 13.120524], [2.412917, 1.256174, 12.61002], [0.746884, 6.458217, 11.70927], [2.422709, 4.228563, 10.976977], [0.778525, 1.96493, 10.301625], [2.46883, -0.261265, 9.633806], [0.792278, 4.965607, 8.621398], [2.463888, 2.720711, 8.181931], [1.140833, 0.329802, 7.395738], [2.460424, 5.405909, 5.940703], [0.771124, 3.135376, 6.066415], [5.661887, 5.715349, 16.457398], [4.021224, 3.431935, 17.226334], [5.672956, 1.17088, 17.72521], [4.016623, -0.994768, 18.569185], [5.663428, 4.142439, 19.36075], [4.011517, 1.905066, 20.050295], [5.6565, -0.285848, 20.771667], [4.116912, 6.203766, 0.388257], [5.765149, 4.018066, 1.124648], [4.113912, 1.792172, 1.820272], [5.7384, 6.907886, 2.584017], [4.108542, 4.731067, 3.45013], [5.766649, 2.500576, 3.972653], [4.10914, 0.189459, 4.752846], [5.709926, 2.845715, 15.173468], [4.04529, 0.520908, 15.165591], [5.746539, 5.786152, 13.843201], [4.068079, 3.528978, 13.145371], [5.722595, 1.256001, 12.609637], [4.074012, 6.455036, 11.784253], [5.731883, 4.228104, 10.975526], [4.079564, 2.004068, 10.343791], [5.693991, -0.260145, 9.630043], [4.084935, 4.946086, 8.619379], [5.713696, 2.722737, 8.182863], [4.087774, 0.353535, 7.443673], [5.737279, 5.405867, 5.942933], [4.098706, 3.05958, 6.054317], [8.968357, 5.716879, 16.437547], [7.328499, 3.435253, 17.23214], [8.979537, 1.171871, 17.729851], [7.323736, -0.993793, 18.562848], [8.97023, 4.140026, 19.35982], [7.314294, 1.908744, 20.051909], [8.968462, -0.282002, 20.757542], [7.418025, 6.204697, 0.37431], [9.073112, 4.01379, 1.130627], [7.408311, 1.784773, 1.802821], [9.070116, 6.938817, 2.531541], [7.413165, 4.774385, 3.468969], [9.066496, 2.51975, 3.896519], [7.390191, 0.201467, 4.6096], [9.002111, 2.862414, 15.167931], [7.355522, 0.525264, 15.173113], [9.034456, 5.811251, 13.810887], [7.381972, 3.527187, 13.119288], [9.025692, 1.265666, 12.587066], [7.400284, 6.457888, 11.708739], [9.035027, 4.221857, 10.926532], [7.381463, 1.965111, 10.301406], [9.038212, -0.242548, 9.390865], [7.378502, 4.968414, 8.619677], [9.044545, 2.676256, 8.211291], [7.033183, 0.334452, 7.386068], [9.055118, 5.573783, 6.163576], [7.424418, 3.135858, 6.065016], [9.053046, 0.996127, 6.273387]]}}], "run_times": ["r²SCAN equation of state in the DFT code (1 atoms): 13 s on 16 vCPUs (Intel Xeon).", "vibrations with the learned potential PET-OMat (128 atoms): 99 s on 16 vCPUs (AMD EPYC).", "search for sites, and vibrations, with the learned potential PET-OMat, 4 runs (80 to 128 atoms): 108 to 215 s each on 16 vCPUs (AMD EPYC, Intel Xeon).", "r²SCAN relaxation, 5 runs (80 to 128 atoms): 41 to 860 s each on 16 vCPUs (AMD EPYC, Intel Xeon).", "search for the boundary's structure with the learned potential PET-OMat, 3 runs (80 to 108 atoms): 35 to 61 s each on 16 vCPUs (AMD EPYC).", "r²SCAN relaxation, 5 runs (80 to 109 atoms): 715 to 4,089 s each on 60 vCPUs (AMD EPYC)."]}